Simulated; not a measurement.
{"series": "Quadrupole couplings: added H atoms in amorphous In–Ga–Zn oxide (In:Ga:Zn = 1:3:2)", "what_changes": "the site", "about": "These values are gathered from the members' own records, and the series may have further members that aren't given here. A pair of members is compared in the methods that have both. The methods disagree on it if two put it in opposite orders, each by more than any stated margin, and it's otherwise too close to tell if one is within that margin. Signs are counted likewise. A percentage is null where the mean size is within the margin. Agreement between methods doesn't show that they're right.", "quantities": [{"quantity": "the size of ⁷¹Ga's C_Q at the nearest metal to an H on metal at charge −1, in MHz", "methods_and_checks": ["Plane-wave PAW DFT in VASP 6.6.1, with the potentials In_d, Ga_d_GW, Zn, O and H, at 450 eV, in a periodic amorphous cell of about 72 metal atoms, made self-consistent at the one k-point (¼, ¼, ¼). Each run begins with a rough one in PBEsol, which in a charged cell gives a BRMIX warning, as it starts from neutral atoms. Every run is a single point at a structure that r²SCAN relaxed in our DFT code, in a cell that a learned potential had quenched. A defect's structure is a minimum from a search about one site. It needn't be the lowest there, nor its charge the stable one. The cell has one defect for about 100 O, and a uniform background cancels any charge. Its O are matched to the perfect film's by the least movement, which also names any vacant site, and a distance from the defect is from the nearest of that site and its H. r²SCAN and LAK are meta-GGAs, and HSE06 is a screened hybrid. A quadrupole coupling, as NMR sees it, is C_Q = eQV_zz/h, where V_zz is the largest principal value in size of the electric field gradient at the nucleus, with the atoms at rest and no spin. η is that tensor's asymmetry, from 0 to 1, and near 1 the sign of C_Q means little. Q is 2.85783 for ²H, −25.58 for ¹⁷O, 772 for ¹¹⁵In, 107 for ⁷¹Ga and 122 for ⁶⁷Zn, in mb (Pyykkö, Mol. Phys. 116, 1328, 2018), the last good to 8%. The cores are frozen, so their polarisation is left out. The atoms described are any H, any hydroxyl's O, the nearest metal to any H on metal and, where electrons are trapped, the nearby metal or pair of metals whose spheres gain most s electrons in r²SCAN. Beside an H, those must also match the metals that hold the electrons in our DFT code. If that leaves no O or no metal, the most changed one is added, which is that within 4 Å whose 1s level the defect moves most, up or down. In, Ga and Zn count as bonded to O within 2.65, 2.35 and 2.5 Å, and to H within 2.45, 2.2 and 2.25, and H to O within 1.3. Against PySCF's r²SCAN with all electrons in 11 small molecules, the gradients at In, Ga and Zn were on average 10 to 12% too small with the usual potentials, and 2 to 4% with semicore ones, which free the next s and p shells. With either they were about 4% too small at O, and 3% too large at H. In four cells of amorphous InGaZnO₄, semicore potentials raised In's by 10%, Ga's by 9% and Zn's by 4%. No value here is corrected for that. In five defects' cells with the usual potentials, a cutoff of 600 eV or four k-points moved an element's in r²SCAN by under 1% on average. No larger cell was tried, and no second code has repeated a film. Against seven measured couplings of Zn, Ga and O in crystalline oxides and hydroxides, r²SCAN's median miss was 20%, which misses our bar of 15%, LAK's 20% and HSE06's 18%. r²SCAN's were 20 to 26% too small at three Ga, 43% at the one Zn, and up to 17% too large at three O. With semicore potentials, which we tried afterwards, its median miss was 18%. We found none at In or H, or in a film."], "members": [{"note": "Its form is of a sort that usually isn't the lowest at this charge.", "r²SCAN": 23.0, "LAK": 22.9, "HSE06": 23.6}, {"note": "Its form lies over another that a wider search found at its site. Its form is of a sort that usually isn't the lowest at this charge."}, {"member": "cell 2, site 85, Ga 32 (3 O and 1 H)", "note": "Its form leaves a lasting rearrangement of the film. Its form is of a sort that usually isn't the lowest at this charge.", "r²SCAN": 18.4, "LAK": 18.2, "HSE06": 18.8}, {"member": "cell 3, site 156, Ga 39 (4 O and 1 H)", "note": "Its form is of a sort that usually isn't the lowest at this charge.", "r²SCAN": 15.2, "LAK": 15.4, "HSE06": 15.5}, {"member": "cell 5, site 123, Ga 35 (5 O and 1 H)", "note": "Its form is of a sort that usually isn't the lowest at this charge.", "r²SCAN": 15.7, "LAK": 16.0, "HSE06": 16.2}, {"member": "cell 5, site 165, Ga 29 (3 O and 1 H)", "note": "Its form leaves a lasting rearrangement of the film. Its form is of a sort that usually isn't the lowest at this charge.", "LAK": 16.4, "HSE06": 16.8}, {"member": "cell 5, site 78, Ga 28 (4 O and 1 H)", "note": "Its form is of a sort that usually isn't the lowest at this charge.", "r²SCAN": 40.0, "LAK": 40.1, "HSE06": 41.3}, {"member": "cell 6, site 100, Ga 38 (4 O and 1 H)", "note": "Its form is of a sort that usually isn't the lowest at this charge.", "r²SCAN": 16.4, "LAK": 16.7, "HSE06": 16.9}, {"member": "cell 6, site 122, Ga 13 (3 O and 1 H)", "note": "Its form is of a sort that usually isn't the lowest at this charge.", "r²SCAN": 22.8, "LAK": 22.9, "HSE06": 23.7}, {"member": "cell 7, site 104, Ga 32 (4 O and 1 H)", "note": "Its form is of a sort that usually isn't the lowest at this charge.", "r²SCAN": 7.0, "LAK": 7.2, "HSE06": 7.2}, {"member": "cell 8, site 142, Ga 24 (4 O and 1 H)", "note": "Its form leaves a lasting rearrangement of the film. Its form is of a sort that usually isn't the lowest at this charge.", "r²SCAN": 18.2, "LAK": 18.2, "HSE06": 19.1}, {"member": "cell 8, site 94, Ga 47 (3 O and 1 H)", "note": "Its form is of a sort that usually isn't the lowest at this charge.", "r²SCAN": 22.2, "LAK": 22.1, "HSE06": 22.7}]}, {"quantity": "the size of ⁷¹Ga's C_Q at a metal with a share of the trapped electrons at charge −1 (with two electrons trapped on metals), in MHz", "methods_and_checks": ["Plane-wave PAW DFT in VASP 6.6.1, with the potentials In_d, Ga_d_GW, Zn, O and H, at 450 eV, in a periodic amorphous cell of about 72 metal atoms, made self-consistent at the one k-point (¼, ¼, ¼). Each run begins with a rough one in PBEsol, which in a charged cell gives a BRMIX warning, as it starts from neutral atoms. Every run is a single point at a structure that r²SCAN relaxed in our DFT code, in a cell that a learned potential had quenched. A defect's structure is a minimum from a search about one site. It needn't be the lowest there, nor its charge the stable one. The cell has one defect for about 100 O, and a uniform background cancels any charge. Its O are matched to the perfect film's by the least movement, which also names any vacant site, and a distance from the defect is from the nearest of that site and its H. r²SCAN and LAK are meta-GGAs, and HSE06 is a screened hybrid. A quadrupole coupling, as NMR sees it, is C_Q = eQV_zz/h, where V_zz is the largest principal value in size of the electric field gradient at the nucleus, with the atoms at rest and no spin. η is that tensor's asymmetry, from 0 to 1, and near 1 the sign of C_Q means little. Q is 2.85783 for ²H, −25.58 for ¹⁷O, 772 for ¹¹⁵In, 107 for ⁷¹Ga and 122 for ⁶⁷Zn, in mb (Pyykkö, Mol. Phys. 116, 1328, 2018), the last good to 8%. The cores are frozen, so their polarisation is left out. The atoms described are any H, any hydroxyl's O, the nearest metal to any H on metal and, where electrons are trapped, the nearby metal or pair of metals whose spheres gain most s electrons in r²SCAN. Beside an H, those must also match the metals that hold the electrons in our DFT code. If that leaves no O or no metal, the most changed one is added, which is that within 4 Å whose 1s level the defect moves most, up or down. In, Ga and Zn count as bonded to O within 2.65, 2.35 and 2.5 Å, and to H within 2.45, 2.2 and 2.25, and H to O within 1.3. Against PySCF's r²SCAN with all electrons in 11 small molecules, the gradients at In, Ga and Zn were on average 10 to 12% too small with the usual potentials, and 2 to 4% with semicore ones, which free the next s and p shells. With either they were about 4% too small at O, and 3% too large at H. In four cells of amorphous InGaZnO₄, semicore potentials raised In's by 10%, Ga's by 9% and Zn's by 4%. No value here is corrected for that. In five defects' cells with the usual potentials, a cutoff of 600 eV or four k-points moved an element's in r²SCAN by under 1% on average. No larger cell was tried, and no second code has repeated a film. Against seven measured couplings of Zn, Ga and O in crystalline oxides and hydroxides, r²SCAN's median miss was 20%, which misses our bar of 15%, LAK's 20% and HSE06's 18%. r²SCAN's were 20 to 26% too small at three Ga, 43% at the one Zn, and up to 17% too large at three O. With semicore potentials, which we tried afterwards, its median miss was 18%. We found none at In or H, or in a film."], "members": [{"note": "Its form is of a sort that in HSE06 is almost never as stable as charge +1, except in Ga-rich films with no In."}, {"note": "Its form is of a sort that in HSE06 is almost never as stable as charge +1, except in Ga-rich films with no In."}, {"member": "cell 1, site 116, Ga 35 (3 O)", "note": "Its form leaves a lasting rearrangement of the film. Its form is of a sort that in HSE06 is almost never as stable as charge +1, except in Ga-rich films with no In.", "r²SCAN": 30.9, "LAK": 32.3, "HSE06": 32.4}, {"member": "cell 1, site 87, Ga 20 (3 O)", "note": "Its form leaves a lasting rearrangement of the film. Its form is of a sort that in HSE06 is almost never as stable as charge +1, except in Ga-rich films with no In.", "r²SCAN": 12.6, "LAK": 14.2, "HSE06": 13.7}, {"note": "Its form leaves a lasting rearrangement of the film. Its form lies over another that a wider search found at its site. Its form is of a sort that in HSE06 is almost never as stable as charge +1, except in Ga-rich films with no In.", "r²SCAN": 12.1, "LAK": 12.6, "HSE06": 12.4}, {"member": "cell 2, site 85, Ga 29 (3 O)", "note": "Its form leaves a lasting rearrangement of the film. Its form lies over another that a wider search found at its site. Its form is of a sort that in HSE06 is almost never as stable as charge +1, except in Ga-rich films with no In.", "r²SCAN": 18.2, "LAK": 19.6, "HSE06": 19.0}, {"member": "cell 2, site 85, Ga 39 (3 O)", "note": "Its form leaves a lasting rearrangement of the film. Its form lies over another that a wider search found at its site. Its form is of a sort that in HSE06 is almost never as stable as charge +1, except in Ga-rich films with no In.", "r²SCAN": 20.4, "LAK": 21.9, "HSE06": 21.5}, {"member": "cell 3, site 156, Ga 19 (3 O)", "note": "Its form is of a sort that in HSE06 is almost never as stable as charge +1, except in Ga-rich films with no In.", "r²SCAN": 26.2, "LAK": 27.8, "HSE06": 27.8}, {"member": "cell 4, site 157, Ga 29 (3 O)", "note": "Its form is of a sort that in HSE06 is almost never as stable as charge +1, except in Ga-rich films with no In.", "r²SCAN": 29.8, "LAK": 31.0, "HSE06": 31.4}, {"member": "cell 5, site 123, Ga 23 (3 O)", "note": "Its form leaves a lasting rearrangement of the film. Its form is of a sort that in HSE06 is almost never as stable as charge +1, except in Ga-rich films with no In.", "r²SCAN": 31.9, "LAK": 32.3, "HSE06": 32.9}, {"member": "cell 5, site 123, Ga 31 (4 O)", "note": "Its form leaves a lasting rearrangement of the film. Its form is of a sort that in HSE06 is almost never as stable as charge +1, except in Ga-rich films with no In.", "r²SCAN": 18.4, "LAK": 17.7, "HSE06": 18.5}, {"member": "cell 5, site 98, Ga 47 (3 O)", "note": "Its form is of a sort that in HSE06 is almost never as stable as charge +1, except in Ga-rich films with no In.", "HSE06": 23.9}, {"member": "cell 6, site 134, Ga 12 (3 O)", "note": "Its form is of a sort that in HSE06 is almost never as stable as charge +1, except in Ga-rich films with no In.", "r²SCAN": 19.7, "LAK": 21.3, "HSE06": 20.9}, {"member": "cell 6, site 142, Ga 13 (3 O)", "note": "Its form leaves a lasting rearrangement of the film. Its form is of a sort that in HSE06 is almost never as stable as charge +1, except in Ga-rich films with no In.", "r²SCAN": 41.3, "LAK": 43.0, "HSE06": 43.3}, {"member": "cell 7, site 104, Ga 32 (3 O)", "note": "Its form is of a sort that in HSE06 is almost never as stable as charge +1, except in Ga-rich films with no In.", "r²SCAN": 15.8, "LAK": 17.3}, {"member": "cell 7, site 155, Ga 32 (3 O)", "note": "Its form is of a sort that in HSE06 is almost never as stable as charge +1, except in Ga-rich films with no In.", "r²SCAN": 13.7, "LAK": 15.1, "HSE06": 14.3}, {"member": "cell 7, site 80, Ga 23 (3 O)", "note": "Its form lies over another that a wider search found at its site. Its form is of a sort that in HSE06 is almost never as stable as charge +1, except in Ga-rich films with no In.", "r²SCAN": 19.6, "LAK": 21.2, "HSE06": 20.7}, {"member": "cell 7, site 80, Ga 29 (3 O)", "note": "Its form lies over another that a wider search found at its site. Its form is of a sort that in HSE06 is almost never as stable as charge +1, except in Ga-rich films with no In.", "LAK": 18.8, "HSE06": 18.8}, {"member": "cell 8, site 142, Ga 14 (3 O)", "note": "Its form leaves a lasting rearrangement of the film. Its form is of a sort that in HSE06 is almost never as stable as charge +1, except in Ga-rich films with no In.", "r²SCAN": 30.7, "LAK": 32.6, "HSE06": 31.5}, {"member": "cell 8, site 94, Ga 43 (3 O)", "note": "Its form leaves a lasting rearrangement of the film. Its form lies over another that a wider search found at its site. Its form is of a sort that in HSE06 is almost never as stable as charge +1, except in Ga-rich films with no In.", "r²SCAN": 33.4, "LAK": 34.8, "HSE06": 34.5}]}, {"quantity": "the size of ²H's C_Q at an H on metal at charge −1, in MHz", "methods_and_checks": ["Plane-wave PAW DFT in VASP 6.6.1, with the potentials In_d, Ga_d_GW, Zn, O and H, at 450 eV, in a periodic amorphous cell of about 72 metal atoms, made self-consistent at the one k-point (¼, ¼, ¼). Each run begins with a rough one in PBEsol, which in a charged cell gives a BRMIX warning, as it starts from neutral atoms. Every run is a single point at a structure that r²SCAN relaxed in our DFT code, in a cell that a learned potential had quenched. A defect's structure is a minimum from a search about one site. It needn't be the lowest there, nor its charge the stable one. The cell has one defect for about 100 O, and a uniform background cancels any charge. Its O are matched to the perfect film's by the least movement, which also names any vacant site, and a distance from the defect is from the nearest of that site and its H. r²SCAN and LAK are meta-GGAs, and HSE06 is a screened hybrid. A quadrupole coupling, as NMR sees it, is C_Q = eQV_zz/h, where V_zz is the largest principal value in size of the electric field gradient at the nucleus, with the atoms at rest and no spin. η is that tensor's asymmetry, from 0 to 1, and near 1 the sign of C_Q means little. Q is 2.85783 for ²H, −25.58 for ¹⁷O, 772 for ¹¹⁵In, 107 for ⁷¹Ga and 122 for ⁶⁷Zn, in mb (Pyykkö, Mol. Phys. 116, 1328, 2018), the last good to 8%. The cores are frozen, so their polarisation is left out. The atoms described are any H, any hydroxyl's O, the nearest metal to any H on metal and, where electrons are trapped, the nearby metal or pair of metals whose spheres gain most s electrons in r²SCAN. Beside an H, those must also match the metals that hold the electrons in our DFT code. If that leaves no O or no metal, the most changed one is added, which is that within 4 Å whose 1s level the defect moves most, up or down. In, Ga and Zn count as bonded to O within 2.65, 2.35 and 2.5 Å, and to H within 2.45, 2.2 and 2.25, and H to O within 1.3. Against PySCF's r²SCAN with all electrons in 11 small molecules, the gradients at In, Ga and Zn were on average 10 to 12% too small with the usual potentials, and 2 to 4% with semicore ones, which free the next s and p shells. With either they were about 4% too small at O, and 3% too large at H. In four cells of amorphous InGaZnO₄, semicore potentials raised In's by 10%, Ga's by 9% and Zn's by 4%. No value here is corrected for that. In five defects' cells with the usual potentials, a cutoff of 600 eV or four k-points moved an element's in r²SCAN by under 1% on average. No larger cell was tried, and no second code has repeated a film. Against seven measured couplings of Zn, Ga and O in crystalline oxides and hydroxides, r²SCAN's median miss was 20%, which misses our bar of 15%, LAK's 20% and HSE06's 18%. r²SCAN's were 20 to 26% too small at three Ga, 43% at the one Zn, and up to 17% too large at three O. With semicore potentials, which we tried afterwards, its median miss was 18%. We found none at In or H, or in a film."], "members": [{"note": "Its form is of a sort that usually isn't the lowest at this charge.", "r²SCAN": 0.081, "LAK": 0.085, "HSE06": 0.082}, {"note": "Its form is of a sort that usually isn't the lowest at this charge.", "r²SCAN": 0.048, "LAK": 0.05, "HSE06": 0.051}, {"note": "Its form is of a sort that usually isn't the lowest at this charge. Its form relaxes to another structure in HSE06.", "r²SCAN": 0.064, "LAK": 0.066, "HSE06": 0.067}, {"note": "Its form is of a sort that usually isn't the lowest at this charge.", "r²SCAN": 0.045, "LAK": 0.046, "HSE06": 0.045}, {"note": "Its form is of a sort that usually isn't the lowest at this charge.", "r²SCAN": 0.066, "LAK": 0.068, "HSE06": 0.069}, {"note": "Its form leaves a lasting rearrangement of the film. Its form is of a sort that usually isn't the lowest at this charge.", "LAK": 0.057, "HSE06": 0.057}, {"note": "Its form lies over another that a wider search found at its site. Its form is of a sort that usually isn't the lowest at this charge."}, {"note": "Its form leaves a lasting rearrangement of the film. Its form is of a sort that usually isn't the lowest at this charge.", "r²SCAN": 0.07, "LAK": 0.073, "HSE06": 0.07}, {"note": "Its form is of a sort that usually isn't the lowest at this charge.", "r²SCAN": 0.084, "LAK": 0.086, "HSE06": 0.088}, {"note": "Its form is of a sort that usually isn't the lowest at this charge.", "r²SCAN": 0.073, "LAK": 0.076, "HSE06": 0.075}, {"note": "Its form is of a sort that usually isn't the lowest at this charge.", "r²SCAN": 0.081, "LAK": 0.084, "HSE06": 0.084}, {"note": "Its form leaves a lasting rearrangement of the film. Its form is of a sort that usually isn't the lowest at this charge.", "r²SCAN": 0.037, "LAK": 0.039, "HSE06": 0.039}, {"note": "Its form leaves a lasting rearrangement of the film. Its form is of a sort that usually isn't the lowest at this charge.", "r²SCAN": 0.058, "LAK": 0.059, "HSE06": 0.059}, {"note": "Its form is of a sort that usually isn't the lowest at this charge.", "r²SCAN": 0.035, "LAK": 0.037, "HSE06": 0.036}, {"note": "Its form is of a sort that usually isn't the lowest at this charge.", "r²SCAN": 0.056, "LAK": 0.058, "HSE06": 0.058}, {"note": "Its form is of a sort that usually isn't the lowest at this charge.", "r²SCAN": 0.074, "LAK": 0.076, "HSE06": 0.077}, {"note": "Its form is of a sort that usually isn't the lowest at this charge.", "r²SCAN": 0.04, "LAK": 0.041, "HSE06": 0.041}, {"note": "Its form leaves a lasting rearrangement of the film. Its form is of a sort that usually isn't the lowest at this charge.", "r²SCAN": 0.068, "LAK": 0.071, "HSE06": 0.069}, {"note": "Its form is of a sort that usually isn't the lowest at this charge.", "r²SCAN": 0.077, "LAK": 0.08, "HSE06": 0.077}, {"note": "Its form is of a sort that usually isn't the lowest at this charge.", "r²SCAN": 0.069, "LAK": 0.071, "HSE06": 0.071}, {"note": "Its form is of a sort that usually isn't the lowest at this charge.", "r²SCAN": 0.023, "LAK": 0.024, "HSE06": 0.025}, {"note": "Its form is of a sort that usually isn't the lowest at this charge.", "r²SCAN": 0.076, "LAK": 0.08, "HSE06": 0.077}, {"note": "Its form is of a sort that usually isn't the lowest at this charge.", "r²SCAN": 0.059, "LAK": 0.061, "HSE06": 0.062}, {"note": "Its form is of a sort that usually isn't the lowest at this charge.", "r²SCAN": 0.033, "LAK": 0.035, "HSE06": 0.035}, {"note": "Its form is of a sort that usually isn't the lowest at this charge.", "r²SCAN": 0.025, "LAK": 0.026, "HSE06": 0.027}, {"note": "Its form is of a sort that usually isn't the lowest at this charge.", "r²SCAN": 0.045, "LAK": 0.047, "HSE06": 0.046}, {"note": "Its form leaves a lasting rearrangement of the film. Its form is of a sort that usually isn't the lowest at this charge.", "r²SCAN": 0.048, "LAK": 0.05, "HSE06": 0.049}, {"note": "Its form is of a sort that usually isn't the lowest at this charge.", "r²SCAN": 0.066, "LAK": 0.069, "HSE06": 0.067}, {"note": "Its form leaves a lasting rearrangement of the film. Its form is of a sort that usually isn't the lowest at this charge.", "r²SCAN": 0.072, "LAK": 0.074, "HSE06": 0.075}, {"note": "Its form leaves a lasting rearrangement of the film. Its form is of a sort that usually isn't the lowest at this charge.", "r²SCAN": 0.036, "LAK": 0.037, "HSE06": 0.037}, {"note": "Its form is of a sort that usually isn't the lowest at this charge.", "r²SCAN": 0.102, "LAK": 0.105, "HSE06": 0.104}]}, {"quantity": "the size of ²H's C_Q at a hydroxyl's H at charge +1, in MHz", "methods_and_checks": ["Plane-wave PAW DFT in VASP 6.6.1, with the potentials In_d, Ga_d_GW, Zn, O and H, at 450 eV, in a periodic amorphous cell of about 72 metal atoms, made self-consistent at the one k-point (¼, ¼, ¼). Each run begins with a rough one in PBEsol, which in a charged cell gives a BRMIX warning, as it starts from neutral atoms. Every run is a single point at a structure that r²SCAN relaxed in our DFT code, in a cell that a learned potential had quenched. A defect's structure is a minimum from a search about one site. It needn't be the lowest there, nor its charge the stable one. The cell has one defect for about 100 O, and a uniform background cancels any charge. Its O are matched to the perfect film's by the least movement, which also names any vacant site, and a distance from the defect is from the nearest of that site and its H. r²SCAN and LAK are meta-GGAs, and HSE06 is a screened hybrid. A quadrupole coupling, as NMR sees it, is C_Q = eQV_zz/h, where V_zz is the largest principal value in size of the electric field gradient at the nucleus, with the atoms at rest and no spin. η is that tensor's asymmetry, from 0 to 1, and near 1 the sign of C_Q means little. Q is 2.85783 for ²H, −25.58 for ¹⁷O, 772 for ¹¹⁵In, 107 for ⁷¹Ga and 122 for ⁶⁷Zn, in mb (Pyykkö, Mol. Phys. 116, 1328, 2018), the last good to 8%. The cores are frozen, so their polarisation is left out. The atoms described are any H, any hydroxyl's O, the nearest metal to any H on metal and, where electrons are trapped, the nearby metal or pair of metals whose spheres gain most s electrons in r²SCAN. Beside an H, those must also match the metals that hold the electrons in our DFT code. If that leaves no O or no metal, the most changed one is added, which is that within 4 Å whose 1s level the defect moves most, up or down. In, Ga and Zn count as bonded to O within 2.65, 2.35 and 2.5 Å, and to H within 2.45, 2.2 and 2.25, and H to O within 1.3. Against PySCF's r²SCAN with all electrons in 11 small molecules, the gradients at In, Ga and Zn were on average 10 to 12% too small with the usual potentials, and 2 to 4% with semicore ones, which free the next s and p shells. With either they were about 4% too small at O, and 3% too large at H. In four cells of amorphous InGaZnO₄, semicore potentials raised In's by 10%, Ga's by 9% and Zn's by 4%. No value here is corrected for that. In five defects' cells with the usual potentials, a cutoff of 600 eV or four k-points moved an element's in r²SCAN by under 1% on average. No larger cell was tried, and no second code has repeated a film. Against seven measured couplings of Zn, Ga and O in crystalline oxides and hydroxides, r²SCAN's median miss was 20%, which misses our bar of 15%, LAK's 20% and HSE06's 18%. r²SCAN's were 20 to 26% too small at three Ga, 43% at the one Zn, and up to 17% too large at three O. With semicore potentials, which we tried afterwards, its median miss was 18%. We found none at In or H, or in a film."], "members": [{"r²SCAN": 0.289, "LAK": 0.29, "HSE06": 0.291}, {"r²SCAN": 0.196, "LAK": 0.194, "HSE06": 0.196}, {"r²SCAN": 0.237, "LAK": 0.236, "HSE06": 0.237}, {"note": "Its form lies over another that a wider search found at its site."}, {"note": "Its form leaves a lasting rearrangement of the film.", "r²SCAN": 0.236, "LAK": 0.235, "HSE06": 0.237}, {"note": "Its form lies over another that a wider search found at its site.", "r²SCAN": 0.272, "LAK": 0.272, "HSE06": 0.273}, {"r²SCAN": 0.185, "LAK": 0.182, "HSE06": 0.185}, {"r²SCAN": 0.163, "LAK": 0.161, "HSE06": 0.163}, {"r²SCAN": 0.297, "LAK": 0.298, "HSE06": 0.3}, {"r²SCAN": 0.216, "LAK": 0.215, "HSE06": 0.218}, {"r²SCAN": 0.291, "LAK": 0.291, "HSE06": 0.292}, {"r²SCAN": 0.247, "LAK": 0.247, "HSE06": 0.249}, {"r²SCAN": 0.286, "LAK": 0.286, "HSE06": 0.288}, {"note": "Its form lies over another that a wider search found at its site.", "r²SCAN": 0.194, "LAK": 0.191, "HSE06": 0.195}, {"r²SCAN": 0.196, "LAK": 0.193, "HSE06": 0.197}, {"r²SCAN": 0.283, "LAK": 0.283, "HSE06": 0.284}, {"r²SCAN": 0.207, "LAK": 0.205, "HSE06": 0.207}, {"r²SCAN": 0.291, "LAK": 0.291, "HSE06": 0.292}, {"r²SCAN": 0.242, "LAK": 0.242, "HSE06": 0.243}, {"note": "Its form lies over another that a wider search found at its site.", "r²SCAN": 0.249, "LAK": 0.249, "HSE06": 0.25}, {"r²SCAN": 0.294, "LAK": 0.294, "HSE06": 0.295}, {"r²SCAN": 0.274, "LAK": 0.274, "HSE06": 0.275}, {"r²SCAN": 0.266, "LAK": 0.265, "HSE06": 0.268}, {"r²SCAN": 0.229, "LAK": 0.227, "HSE06": 0.23}, {"note": "Its form leaves a lasting rearrangement of the film.", "r²SCAN": 0.188, "LAK": 0.186, "HSE06": 0.189}, {"r²SCAN": 0.265, "LAK": 0.264, "HSE06": 0.266}, {"note": "Its form leaves a lasting rearrangement of the film.", "r²SCAN": 0.189, "LAK": 0.186, "HSE06": 0.189}, {"r²SCAN": 0.266, "LAK": 0.266, "HSE06": 0.267}, {"r²SCAN": 0.224, "LAK": 0.223, "HSE06": 0.225}, {"r²SCAN": 0.256, "LAK": 0.256, "HSE06": 0.258}, {"r²SCAN": 0.177, "LAK": 0.175, "HSE06": 0.176}, {"note": "Its form leaves a lasting rearrangement of the film."}, {"r²SCAN": 0.241, "LAK": 0.24, "HSE06": 0.241}, {"r²SCAN": 0.283, "LAK": 0.283, "HSE06": 0.285}, {"r²SCAN": 0.197, "LAK": 0.195, "HSE06": 0.197}]}, {"quantity": "the size of ²H's C_Q at a hydroxyl's H at charge −1 (with two electrons trapped on metals), in MHz", "methods_and_checks": ["Plane-wave PAW DFT in VASP 6.6.1, with the potentials In_d, Ga_d_GW, Zn, O and H, at 450 eV, in a periodic amorphous cell of about 72 metal atoms, made self-consistent at the one k-point (¼, ¼, ¼). Each run begins with a rough one in PBEsol, which in a charged cell gives a BRMIX warning, as it starts from neutral atoms. Every run is a single point at a structure that r²SCAN relaxed in our DFT code, in a cell that a learned potential had quenched. A defect's structure is a minimum from a search about one site. It needn't be the lowest there, nor its charge the stable one. The cell has one defect for about 100 O, and a uniform background cancels any charge. Its O are matched to the perfect film's by the least movement, which also names any vacant site, and a distance from the defect is from the nearest of that site and its H. r²SCAN and LAK are meta-GGAs, and HSE06 is a screened hybrid. A quadrupole coupling, as NMR sees it, is C_Q = eQV_zz/h, where V_zz is the largest principal value in size of the electric field gradient at the nucleus, with the atoms at rest and no spin. η is that tensor's asymmetry, from 0 to 1, and near 1 the sign of C_Q means little. Q is 2.85783 for ²H, −25.58 for ¹⁷O, 772 for ¹¹⁵In, 107 for ⁷¹Ga and 122 for ⁶⁷Zn, in mb (Pyykkö, Mol. Phys. 116, 1328, 2018), the last good to 8%. The cores are frozen, so their polarisation is left out. The atoms described are any H, any hydroxyl's O, the nearest metal to any H on metal and, where electrons are trapped, the nearby metal or pair of metals whose spheres gain most s electrons in r²SCAN. Beside an H, those must also match the metals that hold the electrons in our DFT code. If that leaves no O or no metal, the most changed one is added, which is that within 4 Å whose 1s level the defect moves most, up or down. In, Ga and Zn count as bonded to O within 2.65, 2.35 and 2.5 Å, and to H within 2.45, 2.2 and 2.25, and H to O within 1.3. Against PySCF's r²SCAN with all electrons in 11 small molecules, the gradients at In, Ga and Zn were on average 10 to 12% too small with the usual potentials, and 2 to 4% with semicore ones, which free the next s and p shells. With either they were about 4% too small at O, and 3% too large at H. In four cells of amorphous InGaZnO₄, semicore potentials raised In's by 10%, Ga's by 9% and Zn's by 4%. No value here is corrected for that. In five defects' cells with the usual potentials, a cutoff of 600 eV or four k-points moved an element's in r²SCAN by under 1% on average. No larger cell was tried, and no second code has repeated a film. Against seven measured couplings of Zn, Ga and O in crystalline oxides and hydroxides, r²SCAN's median miss was 20%, which misses our bar of 15%, LAK's 20% and HSE06's 18%. r²SCAN's were 20 to 26% too small at three Ga, 43% at the one Zn, and up to 17% too large at three O. With semicore potentials, which we tried afterwards, its median miss was 18%. We found none at In or H, or in a film."], "members": [{"note": "Its form is of a sort that in HSE06 is almost never as stable as charge +1, except in Ga-rich films with no In."}, {"note": "Its form leaves a lasting rearrangement of the film. Its form is of a sort that in HSE06 is almost never as stable as charge +1, except in Ga-rich films with no In.", "r²SCAN": 0.282, "LAK": 0.282, "HSE06": 0.284}, {"note": "Its form leaves a lasting rearrangement of the film. Its form is of a sort that in HSE06 is almost never as stable as charge +1, except in Ga-rich films with no In.", "r²SCAN": 0.299, "LAK": 0.299, "HSE06": 0.301}, {"note": "Its form leaves a lasting rearrangement of the film. Its form is of a sort that in HSE06 is almost never as stable as charge +1, except in Ga-rich films with no In.", "r²SCAN": 0.235, "LAK": 0.233, "HSE06": 0.236}, {"note": "Its form is shallow in r²SCAN, and may ionise in a larger cell. Its form leaves a lasting rearrangement of the film. Its form is of a sort that in HSE06 is almost never as stable as charge +1, except in Ga-rich films with no In.", "r²SCAN": 0.156, "LAK": 0.151, "HSE06": 0.156}, {"note": "Its form leaves a lasting rearrangement of the film. Its form is of a sort that in HSE06 is almost never as stable as charge +1, except in Ga-rich films with no In.", "r²SCAN": 0.23, "LAK": 0.229, "HSE06": 0.231}, {"note": "Its form leaves a lasting rearrangement of the film. Its form lies over another that a wider search found at its site. Its form is of a sort that in HSE06 is almost never as stable as charge +1, except in Ga-rich films with no In.", "r²SCAN": 0.156, "LAK": 0.152, "HSE06": 0.155}, {"note": "Its form leaves a lasting rearrangement of the film. Its form lies over another that a wider search found at its site. Its form is of a sort that in HSE06 is almost never as stable as charge +1, except in Ga-rich films with no In.", "r²SCAN": 0.242, "LAK": 0.24, "HSE06": 0.243}, {"note": "Its form lies over another that a wider search found at its site. Its form is of a sort that in HSE06 is almost never as stable as charge +1, except in Ga-rich films with no In.", "r²SCAN": 0.211, "LAK": 0.21, "HSE06": 0.212}, {"note": "Its form is of a sort that in HSE06 is almost never as stable as charge +1, except in Ga-rich films with no In.", "r²SCAN": 0.239, "LAK": 0.238, "HSE06": 0.24}, {"note": "Its form is of a sort that in HSE06 is almost never as stable as charge +1, except in Ga-rich films with no In.", "r²SCAN": 0.25, "LAK": 0.249, "HSE06": 0.251}, {"note": "Its form is shallow in r²SCAN, and may ionise in a larger cell. Its form lies over another that a wider search found at its site. Its form is of a sort that in HSE06 is almost never as stable as charge +1, except in Ga-rich films with no In.", "r²SCAN": 0.235, "LAK": 0.234, "HSE06": 0.236}, {"note": "Its form is shallow in r²SCAN, and may ionise in a larger cell. Its form is of a sort that in HSE06 is almost never as stable as charge +1, except in Ga-rich films with no In.", "r²SCAN": 0.106, "LAK": 0.099, "HSE06": 0.105}, {"note": "Its form is shallow in r²SCAN, and may ionise in a larger cell. Its form is of a sort that in HSE06 is almost never as stable as charge +1, except in Ga-rich films with no In.", "r²SCAN": 0.294, "LAK": 0.295, "HSE06": 0.296}, {"note": "Its form is shallow in r²SCAN, and may ionise in a larger cell. Its form is of a sort that in HSE06 is almost never as stable as charge +1, except in Ga-rich films with no In.", "r²SCAN": 0.212, "LAK": 0.211, "HSE06": 0.213}, {"note": "Its form is of a sort that in HSE06 is almost never as stable as charge +1, except in Ga-rich films with no In.", "r²SCAN": 0.239, "LAK": 0.238, "HSE06": 0.24}, {"note": "Its form leaves a lasting rearrangement of the film. Its form is of a sort that in HSE06 is almost never as stable as charge +1, except in Ga-rich films with no In.", "r²SCAN": 0.302, "LAK": 0.302, "HSE06": 0.303}, {"note": "Its form leaves a lasting rearrangement of the film. Its form is of a sort that in HSE06 is almost never as stable as charge +1, except in Ga-rich films with no In.", "r²SCAN": 0.289, "LAK": 0.289, "HSE06": 0.29}, {"note": "Its form is of a sort that in HSE06 is almost never as stable as charge +1, except in Ga-rich films with no In.", "r²SCAN": 0.286, "LAK": 0.286, "HSE06": 0.287}, {"note": "Its form is of a sort that in HSE06 is almost never as stable as charge +1, except in Ga-rich films with no In.", "r²SCAN": 0.294, "LAK": 0.293, "HSE06": 0.296}, {"note": "Its form is of a sort that in HSE06 is almost never as stable as charge +1, except in Ga-rich films with no In.", "r²SCAN": 0.279, "LAK": 0.279, "HSE06": 0.281}, {"note": "Its form lies over another that a wider search found at its site. Its form is of a sort that in HSE06 is almost never as stable as charge +1, except in Ga-rich films with no In.", "r²SCAN": 0.29, "LAK": 0.29, "HSE06": 0.292}, {"note": "Its form is of a sort that in HSE06 is almost never as stable as charge +1, except in Ga-rich films with no In.", "r²SCAN": 0.287, "LAK": 0.287, "HSE06": 0.289}, {"note": "Its form is of a sort that in HSE06 is almost never as stable as charge +1, except in Ga-rich films with no In.", "r²SCAN": 0.301, "LAK": 0.301, "HSE06": 0.303}, {"note": "Its form leaves a lasting rearrangement of the film. Its form is of a sort that in HSE06 is almost never as stable as charge +1, except in Ga-rich films with no In.", "r²SCAN": 0.195, "LAK": 0.193, "HSE06": 0.196}, {"note": "Its form is of a sort that in HSE06 is almost never as stable as charge +1, except in Ga-rich films with no In.", "r²SCAN": 0.213, "LAK": 0.211, "HSE06": 0.214}, {"note": "Its form is of a sort that in HSE06 is almost never as stable as charge +1, except in Ga-rich films with no In.", "r²SCAN": 0.292, "LAK": 0.293, "HSE06": 0.294}, {"note": "Its form is of a sort that in HSE06 is almost never as stable as charge +1, except in Ga-rich films with no In.", "r²SCAN": 0.298, "LAK": 0.299, "HSE06": 0.3}, {"note": "Its form lies over another that a wider search found at its site. Its form is of a sort that in HSE06 is almost never as stable as charge +1, except in Ga-rich films with no In.", "r²SCAN": 0.225, "LAK": 0.224, "HSE06": 0.226}, {"note": "Its form leaves a lasting rearrangement of the film. Its form is of a sort that in HSE06 is almost never as stable as charge +1, except in Ga-rich films with no In.", "r²SCAN": 0.266, "LAK": 0.265, "HSE06": 0.268}, {"note": "Its form leaves a lasting rearrangement of the film. Its form is of a sort that in HSE06 is almost never as stable as charge +1, except in Ga-rich films with no In.", "r²SCAN": 0.274, "LAK": 0.274, "HSE06": 0.275}, {"note": "Its form lies over another that a wider search found at its site. Its form is of a sort that in HSE06 is almost never as stable as charge +1, except in Ga-rich films with no In.", "r²SCAN": 0.25, "LAK": 0.249, "HSE06": 0.251}, {"note": "Its form leaves a lasting rearrangement of the film. Its form lies over another that a wider search found at its site. Its form is of a sort that in HSE06 is almost never as stable as charge +1, except in Ga-rich films with no In.", "r²SCAN": 0.24, "LAK": 0.239, "HSE06": 0.242}]}, {"quantity": "the size of ¹⁷O's C_Q at a hydroxyl's O at charge +1, in MHz", "methods_and_checks": ["Plane-wave PAW DFT in VASP 6.6.1, with the potentials In_d, Ga_d_GW, Zn, O and H, at 450 eV, in a periodic amorphous cell of about 72 metal atoms, made self-consistent at the one k-point (¼, ¼, ¼). Each run begins with a rough one in PBEsol, which in a charged cell gives a BRMIX warning, as it starts from neutral atoms. Every run is a single point at a structure that r²SCAN relaxed in our DFT code, in a cell that a learned potential had quenched. A defect's structure is a minimum from a search about one site. It needn't be the lowest there, nor its charge the stable one. The cell has one defect for about 100 O, and a uniform background cancels any charge. Its O are matched to the perfect film's by the least movement, which also names any vacant site, and a distance from the defect is from the nearest of that site and its H. r²SCAN and LAK are meta-GGAs, and HSE06 is a screened hybrid. A quadrupole coupling, as NMR sees it, is C_Q = eQV_zz/h, where V_zz is the largest principal value in size of the electric field gradient at the nucleus, with the atoms at rest and no spin. η is that tensor's asymmetry, from 0 to 1, and near 1 the sign of C_Q means little. Q is 2.85783 for ²H, −25.58 for ¹⁷O, 772 for ¹¹⁵In, 107 for ⁷¹Ga and 122 for ⁶⁷Zn, in mb (Pyykkö, Mol. Phys. 116, 1328, 2018), the last good to 8%. The cores are frozen, so their polarisation is left out. The atoms described are any H, any hydroxyl's O, the nearest metal to any H on metal and, where electrons are trapped, the nearby metal or pair of metals whose spheres gain most s electrons in r²SCAN. Beside an H, those must also match the metals that hold the electrons in our DFT code. If that leaves no O or no metal, the most changed one is added, which is that within 4 Å whose 1s level the defect moves most, up or down. In, Ga and Zn count as bonded to O within 2.65, 2.35 and 2.5 Å, and to H within 2.45, 2.2 and 2.25, and H to O within 1.3. Against PySCF's r²SCAN with all electrons in 11 small molecules, the gradients at In, Ga and Zn were on average 10 to 12% too small with the usual potentials, and 2 to 4% with semicore ones, which free the next s and p shells. With either they were about 4% too small at O, and 3% too large at H. In four cells of amorphous InGaZnO₄, semicore potentials raised In's by 10%, Ga's by 9% and Zn's by 4%. No value here is corrected for that. In five defects' cells with the usual potentials, a cutoff of 600 eV or four k-points moved an element's in r²SCAN by under 1% on average. No larger cell was tried, and no second code has repeated a film. Against seven measured couplings of Zn, Ga and O in crystalline oxides and hydroxides, r²SCAN's median miss was 20%, which misses our bar of 15%, LAK's 20% and HSE06's 18%. r²SCAN's were 20 to 26% too small at three Ga, 43% at the one Zn, and up to 17% too large at three O. With semicore potentials, which we tried afterwards, its median miss was 18%. We found none at In or H, or in a film."], "members": [{"r²SCAN": 7.19, "LAK": 7.0, "HSE06": 7.33}, {"member": "cell 1, site 116, O 137 (InGa)", "r²SCAN": 4.54, "LAK": 4.59, "HSE06": 4.65}, {"member": "cell 1, site 145, O 150 (InZn)", "r²SCAN": 5.96, "LAK": 6.14, "HSE06": 6.03}, {"member": "cell 1, site 87, O 135 (InGaZn)", "note": "Its form lies over another that a wider search found at its site.", "r²SCAN": 6.29, "LAK": 6.59, "HSE06": 6.31}, {"member": "cell 1, site 87, from a later search, O 97 (InZn)", "note": "Its form leaves a lasting rearrangement of the film.", "r²SCAN": 6.02, "LAK": 5.89, "HSE06": 6.16}, {"note": "Its form lies over another that a wider search found at its site.", "r²SCAN": 7.21, "LAK": 7.11, "HSE06": 7.34}, {"member": "cell 2, site 142, O 89 (InZn2)", "r²SCAN": 2.77, "LAK": 3.07, "HSE06": 2.81}, {"r²SCAN": 3.51, "LAK": 3.78, "HSE06": 3.56}, {"member": "cell 2, site 85, O 78 (InZn2)", "r²SCAN": 6.64, "LAK": 6.99, "HSE06": 6.62}, {"member": "cell 3, site 119, O 113 (In2Ga)", "r²SCAN": 4.99, "LAK": 5.01, "HSE06": 5.05}, {"member": "cell 3, site 142, O 125 (InGa2)", "r²SCAN": 6.54, "LAK": 6.75, "HSE06": 6.53}, {"member": "cell 3, site 156, O 120 (GaZn2)", "r²SCAN": 5.46, "HSE06": 5.53}, {"member": "cell 3, site 72, O 144 (In2Zn)", "r²SCAN": 5.87, "LAK": 6.26, "HSE06": 5.84}, {"member": "cell 4, site 126, O 76 (Zn3)", "note": "Its form lies over another that a wider search found at its site.", "r²SCAN": 3.8, "LAK": 4.13, "HSE06": 3.86}, {"member": "cell 4, site 126, from a later search, O 76 (Zn3)", "r²SCAN": 3.96, "LAK": 4.26, "HSE06": 4.01}, {"member": "cell 4, site 130, O 100 (InZn2)", "r²SCAN": 5.97, "LAK": 6.27, "HSE06": 5.98}, {"member": "cell 4, site 145, O 113 (Ga2)", "r²SCAN": 6.56, "LAK": 6.4, "HSE06": 6.69}, {"member": "cell 4, site 157, O 99 (GaZn)", "r²SCAN": 6.88, "LAK": 6.96, "HSE06": 7.0}, {"member": "cell 5, site 123, O 145 (InGaZn)", "r²SCAN": 5.05, "LAK": 5.26, "HSE06": 5.09}, {"member": "cell 5, site 165, O 114 (InGa)", "note": "Its form lies over another that a wider search found at its site.", "r²SCAN": 6.71, "LAK": 6.61, "HSE06": 6.79}, {"member": "cell 5, site 165, from a later search, O 140 (InGa)", "r²SCAN": 7.32, "LAK": 7.08, "HSE06": 7.46}, {"member": "cell 5, site 78, O 136 (Ga2)", "r²SCAN": 8.57, "LAK": 8.39, "HSE06": 8.66}, {"member": "cell 5, site 98, O 90 (InZn)", "r²SCAN": 5.55, "LAK": 5.94, "HSE06": 5.54}, {"member": "cell 6, site 100, O 100 (InZn2)", "r²SCAN": 5.06, "LAK": 5.38, "HSE06": 5.09}, {"note": "Its form leaves a lasting rearrangement of the film.", "r²SCAN": 3.49, "LAK": 3.77, "HSE06": 3.52}, {"member": "cell 6, site 134, O 99 (InGa)", "r²SCAN": 6.21, "LAK": 6.33, "HSE06": 6.28}, {"member": "cell 6, site 142, O 87 (GaZn)", "note": "Its form leaves a lasting rearrangement of the film.", "r²SCAN": 5.36, "LAK": 5.22, "HSE06": 5.51}, {"member": "cell 7, site 104, O 109 (InGaZn)", "r²SCAN": 6.02, "LAK": 6.12, "HSE06": 6.08}, {"member": "cell 7, site 116, O 135 (In2)", "r²SCAN": 6.85, "LAK": 6.65, "HSE06": 7.06}, {"member": "cell 7, site 155, O 94 (InGaZn)", "r²SCAN": 5.84, "LAK": 6.08, "HSE06": 5.88}, {"member": "cell 7, site 80, O 86 (InGa)", "r²SCAN": 5.86, "LAK": 5.69, "HSE06": 6.02}, {"member": "cell 8, site 108, O 104 (GaZn)", "note": "Its form leaves a lasting rearrangement of the film.", "r²SCAN": 6.45, "LAK": 6.76, "HSE06": 6.48}, {"member": "cell 8, site 142, O 144 (GaZn)", "r²SCAN": 6.84, "LAK": 6.56, "HSE06": 7.02}, {"member": "cell 8, site 146, O 130 (InZn2)", "r²SCAN": 5.65, "LAK": 6.0, "HSE06": 5.64}, {"member": "cell 8, site 94, O 94 (Ga2)", "r²SCAN": 4.76, "LAK": 4.98, "HSE06": 4.79}]}, {"quantity": "the size of ¹⁷O's C_Q at the most changed O within 4 Å at charge −1, in MHz", "methods_and_checks": ["Plane-wave PAW DFT in VASP 6.6.1, with the potentials In_d, Ga_d_GW, Zn, O and H, at 450 eV, in a periodic amorphous cell of about 72 metal atoms, made self-consistent at the one k-point (¼, ¼, ¼). Each run begins with a rough one in PBEsol, which in a charged cell gives a BRMIX warning, as it starts from neutral atoms. Every run is a single point at a structure that r²SCAN relaxed in our DFT code, in a cell that a learned potential had quenched. A defect's structure is a minimum from a search about one site. It needn't be the lowest there, nor its charge the stable one. The cell has one defect for about 100 O, and a uniform background cancels any charge. Its O are matched to the perfect film's by the least movement, which also names any vacant site, and a distance from the defect is from the nearest of that site and its H. r²SCAN and LAK are meta-GGAs, and HSE06 is a screened hybrid. A quadrupole coupling, as NMR sees it, is C_Q = eQV_zz/h, where V_zz is the largest principal value in size of the electric field gradient at the nucleus, with the atoms at rest and no spin. η is that tensor's asymmetry, from 0 to 1, and near 1 the sign of C_Q means little. Q is 2.85783 for ²H, −25.58 for ¹⁷O, 772 for ¹¹⁵In, 107 for ⁷¹Ga and 122 for ⁶⁷Zn, in mb (Pyykkö, Mol. Phys. 116, 1328, 2018), the last good to 8%. The cores are frozen, so their polarisation is left out. The atoms described are any H, any hydroxyl's O, the nearest metal to any H on metal and, where electrons are trapped, the nearby metal or pair of metals whose spheres gain most s electrons in r²SCAN. Beside an H, those must also match the metals that hold the electrons in our DFT code. If that leaves no O or no metal, the most changed one is added, which is that within 4 Å whose 1s level the defect moves most, up or down. In, Ga and Zn count as bonded to O within 2.65, 2.35 and 2.5 Å, and to H within 2.45, 2.2 and 2.25, and H to O within 1.3. Against PySCF's r²SCAN with all electrons in 11 small molecules, the gradients at In, Ga and Zn were on average 10 to 12% too small with the usual potentials, and 2 to 4% with semicore ones, which free the next s and p shells. With either they were about 4% too small at O, and 3% too large at H. In four cells of amorphous InGaZnO₄, semicore potentials raised In's by 10%, Ga's by 9% and Zn's by 4%. No value here is corrected for that. In five defects' cells with the usual potentials, a cutoff of 600 eV or four k-points moved an element's in r²SCAN by under 1% on average. No larger cell was tried, and no second code has repeated a film. Against seven measured couplings of Zn, Ga and O in crystalline oxides and hydroxides, r²SCAN's median miss was 20%, which misses our bar of 15%, LAK's 20% and HSE06's 18%. r²SCAN's were 20 to 26% too small at three Ga, 43% at the one Zn, and up to 17% too large at three O. With semicore potentials, which we tried afterwards, its median miss was 18%. We found none at In or H, or in a film."], "members": [{"note": "Its form is of a sort that usually isn't the lowest at this charge.", "r²SCAN": 5.06, "LAK": 4.78, "HSE06": 5.24}, {"member": "cell 1, site 116, O 151 (Ga2Zn)", "note": "Its form is of a sort that usually isn't the lowest at this charge.", "r²SCAN": 4.4, "LAK": 4.11, "HSE06": 4.58}, {"member": "cell 1, site 145, O 76 (InGaZn)", "note": "Its form is of a sort that usually isn't the lowest at this charge. Its form relaxes to another structure in HSE06.", "r²SCAN": 2.68, "LAK": 2.48, "HSE06": 2.86}, {"member": "cell 1, site 87, O 97 (In2GaZn)", "note": "Its form is of a sort that usually isn't the lowest at this charge.", "r²SCAN": 2.92, "LAK": 2.84, "HSE06": 2.92}, {"note": "Its form is of a sort that usually isn't the lowest at this charge.", "r²SCAN": 5.24, "LAK": 4.92, "HSE06": 5.42}, {"member": "cell 2, site 142, O 93 (Ga2Zn2)", "note": "Its form leaves a lasting rearrangement of the film. Its form is of a sort that usually isn't the lowest at this charge.", "r²SCAN": 3.89, "LAK": 3.78, "HSE06": 3.97}, {"note": "Its form lies over another that a wider search found at its site. Its form is of a sort that usually isn't the lowest at this charge."}, {"member": "cell 2, site 85, O 122 (InGa2Zn)", "note": "Its form leaves a lasting rearrangement of the film. Its form is of a sort that usually isn't the lowest at this charge.", "r²SCAN": 1.78, "LAK": 1.78, "HSE06": 1.78}, {"member": "cell 3, site 119, O 128 (Ga2Zn)", "note": "Its form is of a sort that usually isn't the lowest at this charge.", "r²SCAN": 6.19, "LAK": 5.88, "HSE06": 6.34}, {"member": "cell 3, site 142, O 88 (Ga3Zn)", "note": "Its form is of a sort that usually isn't the lowest at this charge.", "r²SCAN": 3.41, "LAK": 3.25, "HSE06": 3.51}, {"member": "cell 3, site 156, O 78 (Ga2Zn)", "note": "Its form is of a sort that usually isn't the lowest at this charge.", "r²SCAN": 6.44, "LAK": 6.11, "HSE06": 6.58}, {"member": "cell 3, site 72, O 121 (Ga2Zn)", "note": "Its form leaves a lasting rearrangement of the film. Its form is of a sort that usually isn't the lowest at this charge.", "r²SCAN": 5.22, "LAK": 4.83, "HSE06": 5.42}, {"member": "cell 4, site 126, O 126 (Ga2Zn)", "note": "Its form leaves a lasting rearrangement of the film. Its form is of a sort that usually isn't the lowest at this charge.", "r²SCAN": 4.72, "LAK": 4.55, "HSE06": 4.81}, {"member": "cell 4, site 130, O 158 (InGaZn)", "note": "Its form is of a sort that usually isn't the lowest at this charge.", "r²SCAN": 5.3, "LAK": 4.89, "HSE06": 5.5}, {"member": "cell 4, site 145, O 154 (InGaZn2)", "note": "Its form is of a sort that usually isn't the lowest at this charge.", "r²SCAN": 2.18, "LAK": 2.03, "HSE06": 2.26}, {"member": "cell 4, site 157, O 103 (Ga2Zn)", "note": "Its form is of a sort that usually isn't the lowest at this charge.", "r²SCAN": 5.49, "LAK": 5.12}, {"member": "cell 5, site 123, O 145 (InGaZn)", "note": "Its form is of a sort that usually isn't the lowest at this charge.", "r²SCAN": 4.11, "LAK": 3.78, "HSE06": 4.21}, {"member": "cell 5, site 165, O 117 (InGaZn2)", "note": "Its form leaves a lasting rearrangement of the film. Its form is of a sort that usually isn't the lowest at this charge.", "r²SCAN": 2.76, "LAK": 2.59, "HSE06": 2.86}, {"member": "cell 5, site 78, O 158 (Ga2Zn2)", "note": "Its form is of a sort that usually isn't the lowest at this charge.", "r²SCAN": 2.36, "LAK": 2.24, "HSE06": 2.49}, {"member": "cell 5, site 98, O 134 (InGaZn2)", "note": "Its form is of a sort that usually isn't the lowest at this charge.", "r²SCAN": 3.83, "LAK": 3.71, "HSE06": 3.96}, {"member": "cell 6, site 100, O 165 (InGaZn2)", "note": "Its form is of a sort that usually isn't the lowest at this charge.", "r²SCAN": 2.57, "LAK": 2.43, "HSE06": 2.63}, {"member": "cell 6, site 122, O 81 (Ga2Zn2)", "note": "Its form is of a sort that usually isn't the lowest at this charge.", "r²SCAN": 2.29, "LAK": 2.21, "HSE06": 2.28}, {"member": "cell 6, site 142, O 142 (Ga2Zn)", "note": "Its form is of a sort that usually isn't the lowest at this charge.", "r²SCAN": 4.76, "LAK": 4.37, "HSE06": 4.96}, {"member": "cell 7, site 104, O 138 (Ga3Zn)", "note": "Its form is of a sort that usually isn't the lowest at this charge.", "r²SCAN": 3.5, "LAK": 3.3, "HSE06": 3.6}, {"member": "cell 7, site 116, O 116 (In2Zn2)", "note": "Its form is of a sort that usually isn't the lowest at this charge.", "r²SCAN": 1.47, "LAK": 1.36, "HSE06": 1.58}, {"member": "cell 7, site 155, O 91 (InGaZn)", "note": "Its form is of a sort that usually isn't the lowest at this charge.", "r²SCAN": 4.22, "LAK": 3.85, "HSE06": 4.41}, {"member": "cell 7, site 80, O 80 (In2Ga)", "note": "Its form leaves a lasting rearrangement of the film. Its form is of a sort that usually isn't the lowest at this charge.", "r²SCAN": 5.18, "LAK": 4.71, "HSE06": 5.48}, {"member": "cell 8, site 108, O 161 (GaZn2)", "note": "Its form is of a sort that usually isn't the lowest at this charge.", "LAK": 4.77, "HSE06": 5.23}, {"member": "cell 8, site 142, O 117 (InGa2Zn)", "note": "Its form leaves a lasting rearrangement of the film. Its form is of a sort that usually isn't the lowest at this charge.", "r²SCAN": 2.87, "LAK": 2.74, "HSE06": 2.93}, {"member": "cell 8, site 146, O 81 (InGaZn)", "note": "Its form leaves a lasting rearrangement of the film. Its form is of a sort that usually isn't the lowest at this charge.", "r²SCAN": 4.02, "LAK": 3.89, "HSE06": 4.05}, {"member": "cell 8, site 94, O 124 (InGa2Zn)", "note": "Its form is of a sort that usually isn't the lowest at this charge.", "r²SCAN": 2.01, "LAK": 1.94, "HSE06": 2.07}]}, {"quantity": "the size of ¹⁷O's C_Q at a hydroxyl's O at charge −1 (with two electrons trapped on metals), in MHz", "methods_and_checks": ["Plane-wave PAW DFT in VASP 6.6.1, with the potentials In_d, Ga_d_GW, Zn, O and H, at 450 eV, in a periodic amorphous cell of about 72 metal atoms, made self-consistent at the one k-point (¼, ¼, ¼). Each run begins with a rough one in PBEsol, which in a charged cell gives a BRMIX warning, as it starts from neutral atoms. Every run is a single point at a structure that r²SCAN relaxed in our DFT code, in a cell that a learned potential had quenched. A defect's structure is a minimum from a search about one site. It needn't be the lowest there, nor its charge the stable one. The cell has one defect for about 100 O, and a uniform background cancels any charge. Its O are matched to the perfect film's by the least movement, which also names any vacant site, and a distance from the defect is from the nearest of that site and its H. r²SCAN and LAK are meta-GGAs, and HSE06 is a screened hybrid. A quadrupole coupling, as NMR sees it, is C_Q = eQV_zz/h, where V_zz is the largest principal value in size of the electric field gradient at the nucleus, with the atoms at rest and no spin. η is that tensor's asymmetry, from 0 to 1, and near 1 the sign of C_Q means little. Q is 2.85783 for ²H, −25.58 for ¹⁷O, 772 for ¹¹⁵In, 107 for ⁷¹Ga and 122 for ⁶⁷Zn, in mb (Pyykkö, Mol. Phys. 116, 1328, 2018), the last good to 8%. The cores are frozen, so their polarisation is left out. The atoms described are any H, any hydroxyl's O, the nearest metal to any H on metal and, where electrons are trapped, the nearby metal or pair of metals whose spheres gain most s electrons in r²SCAN. Beside an H, those must also match the metals that hold the electrons in our DFT code. If that leaves no O or no metal, the most changed one is added, which is that within 4 Å whose 1s level the defect moves most, up or down. In, Ga and Zn count as bonded to O within 2.65, 2.35 and 2.5 Å, and to H within 2.45, 2.2 and 2.25, and H to O within 1.3. Against PySCF's r²SCAN with all electrons in 11 small molecules, the gradients at In, Ga and Zn were on average 10 to 12% too small with the usual potentials, and 2 to 4% with semicore ones, which free the next s and p shells. With either they were about 4% too small at O, and 3% too large at H. In four cells of amorphous InGaZnO₄, semicore potentials raised In's by 10%, Ga's by 9% and Zn's by 4%. No value here is corrected for that. In five defects' cells with the usual potentials, a cutoff of 600 eV or four k-points moved an element's in r²SCAN by under 1% on average. No larger cell was tried, and no second code has repeated a film. Against seven measured couplings of Zn, Ga and O in crystalline oxides and hydroxides, r²SCAN's median miss was 20%, which misses our bar of 15%, LAK's 20% and HSE06's 18%. r²SCAN's were 20 to 26% too small at three Ga, 43% at the one Zn, and up to 17% too large at three O. With semicore potentials, which we tried afterwards, its median miss was 18%. We found none at In or H, or in a film."], "members": [{"note": "Its form is of a sort that in HSE06 is almost never as stable as charge +1, except in Ga-rich films with no In.", "LAK": 6.0}, {"member": "cell 1, site 116, O 94 (GaZn2)", "note": "Its form leaves a lasting rearrangement of the film. Its form is of a sort that in HSE06 is almost never as stable as charge +1, except in Ga-rich films with no In.", "r²SCAN": 5.98, "LAK": 6.3, "HSE06": 6.0}, {"member": "cell 1, site 145, O 128 (GaZn)", "note": "Its form leaves a lasting rearrangement of the film. Its form is of a sort that in HSE06 is almost never as stable as charge +1, except in Ga-rich films with no In.", "r²SCAN": 7.16, "LAK": 7.42, "HSE06": 7.19}, {"member": "cell 1, site 87, O 97 (InZn)", "note": "Its form leaves a lasting rearrangement of the film. Its form is of a sort that in HSE06 is almost never as stable as charge +1, except in Ga-rich films with no In.", "r²SCAN": 5.75, "LAK": 5.69, "HSE06": 5.89}, {"note": "Its form is shallow in r²SCAN, and may ionise in a larger cell. Its form leaves a lasting rearrangement of the film. Its form is of a sort that in HSE06 is almost never as stable as charge +1, except in Ga-rich films with no In.", "r²SCAN": 2.14, "LAK": 2.46, "HSE06": 2.19}, {"member": "cell 2, site 142, O 109 (In2Zn)", "note": "Its form leaves a lasting rearrangement of the film. Its form is of a sort that in HSE06 is almost never as stable as charge +1, except in Ga-rich films with no In.", "r²SCAN": 5.45, "LAK": 5.65, "HSE06": 5.52}, {"note": "Its form leaves a lasting rearrangement of the film. Its form lies over another that a wider search found at its site. Its form is of a sort that in HSE06 is almost never as stable as charge +1, except in Ga-rich films with no In.", "r²SCAN": 3.45, "LAK": 3.64, "HSE06": 3.53}, {"member": "cell 2, site 85, O 131 (GaZn)", "note": "Its form leaves a lasting rearrangement of the film. Its form lies over another that a wider search found at its site. Its form is of a sort that in HSE06 is almost never as stable as charge +1, except in Ga-rich films with no In.", "r²SCAN": 5.1, "LAK": 5.39, "HSE06": 5.17}, {"member": "cell 3, site 119, O 146 (InGaZn)", "note": "Its form lies over another that a wider search found at its site. Its form is of a sort that in HSE06 is almost never as stable as charge +1, except in Ga-rich films with no In.", "r²SCAN": 6.73, "LAK": 6.61, "HSE06": 6.87}, {"member": "cell 3, site 142, O 83 (GaZn)", "note": "Its form is of a sort that in HSE06 is almost never as stable as charge +1, except in Ga-rich films with no In.", "r²SCAN": 5.55, "LAK": 5.72, "HSE06": 5.69}, {"member": "cell 3, site 156, O 78 (GaZn)", "note": "Its form is of a sort that in HSE06 is almost never as stable as charge +1, except in Ga-rich films with no In.", "r²SCAN": 5.88, "LAK": 6.09, "HSE06": 6.0}, {"member": "cell 3, site 72, O 144 (InZn)", "note": "Its form is shallow in r²SCAN, and may ionise in a larger cell. Its form lies over another that a wider search found at its site. Its form is of a sort that in HSE06 is almost never as stable as charge +1, except in Ga-rich films with no In.", "r²SCAN": 5.55, "LAK": 5.44, "HSE06": 5.73}, {"member": "cell 4, site 126, O 128 (Ga2)", "note": "Its form is shallow in r²SCAN, and may ionise in a larger cell. Its form is of a sort that in HSE06 is almost never as stable as charge +1, except in Ga-rich films with no In.", "r²SCAN": 5.43, "LAK": 5.3, "HSE06": 5.64}, {"member": "cell 4, site 130, O 105 (GaZn)", "note": "Its form is shallow in r²SCAN, and may ionise in a larger cell. Its form is of a sort that in HSE06 is almost never as stable as charge +1, except in Ga-rich films with no In.", "r²SCAN": 7.06, "LAK": 7.31, "HSE06": 7.16}, {"member": "cell 4, site 145, O 113 (Ga2)", "note": "Its form is shallow in r²SCAN, and may ionise in a larger cell. Its form is of a sort that in HSE06 is almost never as stable as charge +1, except in Ga-rich films with no In.", "r²SCAN": 6.53, "LAK": 6.36, "HSE06": 6.67}, {"member": "cell 4, site 157, O 103 (GaZn)", "note": "Its form is of a sort that in HSE06 is almost never as stable as charge +1, except in Ga-rich films with no In.", "r²SCAN": 6.15, "LAK": 6.22, "HSE06": 6.33}, {"member": "cell 5, site 123, O 136 (GaZn)", "note": "Its form leaves a lasting rearrangement of the film. Its form is of a sort that in HSE06 is almost never as stable as charge +1, except in Ga-rich films with no In.", "r²SCAN": 6.97, "LAK": 7.19, "HSE06": 7.05}, {"member": "cell 5, site 165, O 140 (Ga)", "note": "Its form leaves a lasting rearrangement of the film. Its form is of a sort that in HSE06 is almost never as stable as charge +1, except in Ga-rich films with no In.", "r²SCAN": 7.1, "LAK": 6.88, "HSE06": 7.24}, {"member": "cell 5, site 78, O 145 (InGaZn)", "note": "Its form is of a sort that in HSE06 is almost never as stable as charge +1, except in Ga-rich films with no In.", "r²SCAN": 6.41, "LAK": 6.67, "HSE06": 6.47}, {"member": "cell 5, site 98, O 151 (Zn2)", "note": "Its form is of a sort that in HSE06 is almost never as stable as charge +1, except in Ga-rich films with no In.", "r²SCAN": 6.49, "LAK": 6.83, "HSE06": 6.48}, {"member": "cell 6, site 100, O 103 (InZn2)", "note": "Its form is of a sort that in HSE06 is almost never as stable as charge +1, except in Ga-rich films with no In.", "r²SCAN": 5.18, "LAK": 5.45, "HSE06": 5.27}, {"member": "cell 6, site 122, O 131 (InGaZn)", "note": "Its form lies over another that a wider search found at its site. Its form is of a sort that in HSE06 is almost never as stable as charge +1, except in Ga-rich films with no In.", "r²SCAN": 6.68, "LAK": 7.09, "HSE06": 6.62}, {"member": "cell 6, site 122, from a search of the whole cell, O 88 (InGaZn)", "note": "Its form is of a sort that in HSE06 is almost never as stable as charge +1, except in Ga-rich films with no In.", "r²SCAN": 6.16, "LAK": 6.57, "HSE06": 6.12}, {"member": "cell 6, site 134, O 99 (InZn)", "note": "Its form is of a sort that in HSE06 is almost never as stable as charge +1, except in Ga-rich films with no In.", "r²SCAN": 7.07, "LAK": 7.36, "HSE06": 7.13}, {"member": "cell 6, site 142, O 119 (Ga2Zn)", "note": "Its form leaves a lasting rearrangement of the film. Its form is of a sort that in HSE06 is almost never as stable as charge +1, except in Ga-rich films with no In.", "r²SCAN": 4.2, "LAK": 4.49, "HSE06": 4.31}, {"member": "cell 7, site 104, O 91 (InGaZn)", "note": "Its form is of a sort that in HSE06 is almost never as stable as charge +1, except in Ga-rich films with no In.", "r²SCAN": 4.52, "LAK": 4.74, "HSE06": 4.66}, {"member": "cell 7, site 116, O 85 (GaZn)", "note": "Its form is of a sort that in HSE06 is almost never as stable as charge +1, except in Ga-rich films with no In.", "r²SCAN": 7.73, "LAK": 7.47, "HSE06": 7.87}, {"member": "cell 7, site 155, O 91 (InGa)", "note": "Its form is of a sort that in HSE06 is almost never as stable as charge +1, except in Ga-rich films with no In.", "r²SCAN": 6.89, "LAK": 7.25, "HSE06": 6.86}, {"member": "cell 7, site 80, O 86 (InGa)", "note": "Its form lies over another that a wider search found at its site. Its form is of a sort that in HSE06 is almost never as stable as charge +1, except in Ga-rich films with no In.", "r²SCAN": 5.79, "HSE06": 5.94}, {"member": "cell 8, site 108, O 99 (InZn2)", "note": "Its form leaves a lasting rearrangement of the film. Its form is of a sort that in HSE06 is almost never as stable as charge +1, except in Ga-rich films with no In.", "r²SCAN": 6.31, "LAK": 6.73, "HSE06": 6.35}, {"member": "cell 8, site 142, O 154 (InGa2)", "note": "Its form leaves a lasting rearrangement of the film. Its form is of a sort that in HSE06 is almost never as stable as charge +1, except in Ga-rich films with no In.", "LAK": 5.98, "HSE06": 5.65}, {"member": "cell 8, site 146, O 130 (InZn)", "note": "Its form lies over another that a wider search found at its site. Its form is of a sort that in HSE06 is almost never as stable as charge +1, except in Ga-rich films with no In.", "r²SCAN": 6.17, "LAK": 5.93, "HSE06": 6.35}, {"member": "cell 8, site 94, O 107 (InGaZn)", "note": "Its form leaves a lasting rearrangement of the film. Its form lies over another that a wider search found at its site. Its form is of a sort that in HSE06 is almost never as stable as charge +1, except in Ga-rich films with no In.", "r²SCAN": 5.79, "LAK": 6.13, "HSE06": 5.78}]}, {"quantity": "the size of ⁶⁷Zn's C_Q at the most changed metal within 4 Å at charge +1, in MHz", "methods_and_checks": ["Plane-wave PAW DFT in VASP 6.6.1, with the potentials In_d, Ga_d_GW, Zn, O and H, at 450 eV, in a periodic amorphous cell of about 72 metal atoms, made self-consistent at the one k-point (¼, ¼, ¼). Each run begins with a rough one in PBEsol, which in a charged cell gives a BRMIX warning, as it starts from neutral atoms. Every run is a single point at a structure that r²SCAN relaxed in our DFT code, in a cell that a learned potential had quenched. A defect's structure is a minimum from a search about one site. It needn't be the lowest there, nor its charge the stable one. The cell has one defect for about 100 O, and a uniform background cancels any charge. Its O are matched to the perfect film's by the least movement, which also names any vacant site, and a distance from the defect is from the nearest of that site and its H. r²SCAN and LAK are meta-GGAs, and HSE06 is a screened hybrid. A quadrupole coupling, as NMR sees it, is C_Q = eQV_zz/h, where V_zz is the largest principal value in size of the electric field gradient at the nucleus, with the atoms at rest and no spin. η is that tensor's asymmetry, from 0 to 1, and near 1 the sign of C_Q means little. Q is 2.85783 for ²H, −25.58 for ¹⁷O, 772 for ¹¹⁵In, 107 for ⁷¹Ga and 122 for ⁶⁷Zn, in mb (Pyykkö, Mol. Phys. 116, 1328, 2018), the last good to 8%. The cores are frozen, so their polarisation is left out. The atoms described are any H, any hydroxyl's O, the nearest metal to any H on metal and, where electrons are trapped, the nearby metal or pair of metals whose spheres gain most s electrons in r²SCAN. Beside an H, those must also match the metals that hold the electrons in our DFT code. If that leaves no O or no metal, the most changed one is added, which is that within 4 Å whose 1s level the defect moves most, up or down. In, Ga and Zn count as bonded to O within 2.65, 2.35 and 2.5 Å, and to H within 2.45, 2.2 and 2.25, and H to O within 1.3. Against PySCF's r²SCAN with all electrons in 11 small molecules, the gradients at In, Ga and Zn were on average 10 to 12% too small with the usual potentials, and 2 to 4% with semicore ones, which free the next s and p shells. With either they were about 4% too small at O, and 3% too large at H. In four cells of amorphous InGaZnO₄, semicore potentials raised In's by 10%, Ga's by 9% and Zn's by 4%. No value here is corrected for that. In five defects' cells with the usual potentials, a cutoff of 600 eV or four k-points moved an element's in r²SCAN by under 1% on average. No larger cell was tried, and no second code has repeated a film. Against seven measured couplings of Zn, Ga and O in crystalline oxides and hydroxides, r²SCAN's median miss was 20%, which misses our bar of 15%, LAK's 20% and HSE06's 18%. r²SCAN's were 20 to 26% too small at three Ga, 43% at the one Zn, and up to 17% too large at three O. With semicore potentials, which we tried afterwards, its median miss was 18%. We found none at In or H, or in a film."], "members": [{"r²SCAN": 26.3, "LAK": 27.0, "HSE06": 26.5}, {"member": "cell 1, site 116, Zn 59 (3 O)", "r²SCAN": 51.7, "LAK": 52.7, "HSE06": 52.5}, {"member": "cell 1, site 87, Zn 53 (4 O)", "note": "Its form lies over another that a wider search found at its site.", "r²SCAN": 31.5, "LAK": 31.8, "HSE06": 31.9}, {"member": "cell 2, site 142, Zn 62 (4 O)", "r²SCAN": 18.5, "LAK": 18.9, "HSE06": 18.7}, {"r²SCAN": 28.8, "LAK": 29.0, "HSE06": 30.1}, {"member": "cell 2, site 85, Zn 69 (4 O)", "r²SCAN": 32.2, "LAK": 32.8, "HSE06": 32.5}, {"member": "cell 4, site 130, Zn 60 (4 O)", "LAK": 18.6, "HSE06": 18.9}, {"member": "cell 4, site 145, Zn 65 (3 O)", "r²SCAN": 50.0, "LAK": 50.9, "HSE06": 50.3}, {"member": "cell 5, site 123, Zn 61 (4 O)", "r²SCAN": 29.8, "LAK": 30.3, "HSE06": 30.3}, {"member": "cell 6, site 100, Zn 52 (4 O)", "r²SCAN": 17.2, "HSE06": 17.9}, {"member": "cell 6, site 134, Zn 59 (4 O)", "r²SCAN": 21.8, "LAK": 22.2, "HSE06": 22.2}, {"member": "cell 6, site 142, Zn 71 (4 O)", "note": "Its form leaves a lasting rearrangement of the film.", "r²SCAN": 24.1, "LAK": 24.3}, {"member": "cell 7, site 116, Zn 58 (4 O)", "r²SCAN": 16.1, "HSE06": 16.3}, {"member": "cell 7, site 155, Zn 68 (4 O)", "r²SCAN": 19.5, "LAK": 19.9, "HSE06": 20.2}, {"member": "cell 7, site 80, Zn 54 (4 O)", "r²SCAN": 34.3, "LAK": 35.1, "HSE06": 34.5}]}, {"quantity": "the size of ⁶⁷Zn's C_Q at the nearest metal to an H on metal at charge −1, in MHz", "methods_and_checks": ["Plane-wave PAW DFT in VASP 6.6.1, with the potentials In_d, Ga_d_GW, Zn, O and H, at 450 eV, in a periodic amorphous cell of about 72 metal atoms, made self-consistent at the one k-point (¼, ¼, ¼). Each run begins with a rough one in PBEsol, which in a charged cell gives a BRMIX warning, as it starts from neutral atoms. Every run is a single point at a structure that r²SCAN relaxed in our DFT code, in a cell that a learned potential had quenched. A defect's structure is a minimum from a search about one site. It needn't be the lowest there, nor its charge the stable one. The cell has one defect for about 100 O, and a uniform background cancels any charge. Its O are matched to the perfect film's by the least movement, which also names any vacant site, and a distance from the defect is from the nearest of that site and its H. r²SCAN and LAK are meta-GGAs, and HSE06 is a screened hybrid. A quadrupole coupling, as NMR sees it, is C_Q = eQV_zz/h, where V_zz is the largest principal value in size of the electric field gradient at the nucleus, with the atoms at rest and no spin. η is that tensor's asymmetry, from 0 to 1, and near 1 the sign of C_Q means little. Q is 2.85783 for ²H, −25.58 for ¹⁷O, 772 for ¹¹⁵In, 107 for ⁷¹Ga and 122 for ⁶⁷Zn, in mb (Pyykkö, Mol. Phys. 116, 1328, 2018), the last good to 8%. The cores are frozen, so their polarisation is left out. The atoms described are any H, any hydroxyl's O, the nearest metal to any H on metal and, where electrons are trapped, the nearby metal or pair of metals whose spheres gain most s electrons in r²SCAN. Beside an H, those must also match the metals that hold the electrons in our DFT code. If that leaves no O or no metal, the most changed one is added, which is that within 4 Å whose 1s level the defect moves most, up or down. In, Ga and Zn count as bonded to O within 2.65, 2.35 and 2.5 Å, and to H within 2.45, 2.2 and 2.25, and H to O within 1.3. Against PySCF's r²SCAN with all electrons in 11 small molecules, the gradients at In, Ga and Zn were on average 10 to 12% too small with the usual potentials, and 2 to 4% with semicore ones, which free the next s and p shells. With either they were about 4% too small at O, and 3% too large at H. In four cells of amorphous InGaZnO₄, semicore potentials raised In's by 10%, Ga's by 9% and Zn's by 4%. No value here is corrected for that. In five defects' cells with the usual potentials, a cutoff of 600 eV or four k-points moved an element's in r²SCAN by under 1% on average. No larger cell was tried, and no second code has repeated a film. Against seven measured couplings of Zn, Ga and O in crystalline oxides and hydroxides, r²SCAN's median miss was 20%, which misses our bar of 15%, LAK's 20% and HSE06's 18%. r²SCAN's were 20 to 26% too small at three Ga, 43% at the one Zn, and up to 17% too large at three O. With semicore potentials, which we tried afterwards, its median miss was 18%. We found none at In or H, or in a film."], "members": [{"member": "cell 1, site 116, Zn 59 (3 O and 1 H)", "note": "Its form is of a sort that usually isn't the lowest at this charge.", "r²SCAN": 6.1, "LAK": 6.3, "HSE06": 6.6}, {"member": "cell 1, site 145, Zn 61 (3 O and 1 H)", "note": "Its form is of a sort that usually isn't the lowest at this charge. Its form relaxes to another structure in HSE06.", "r²SCAN": 19.6, "LAK": 20.2, "HSE06": 20.2}, {"note": "Its form is of a sort that usually isn't the lowest at this charge.", "r²SCAN": 21.8, "LAK": 22.5, "HSE06": 22.4}, {"member": "cell 3, site 119, Zn 57 (3 O and 1 H)", "note": "Its form is of a sort that usually isn't the lowest at this charge.", "r²SCAN": 20.2, "LAK": 20.5, "HSE06": 20.9}, {"member": "cell 3, site 72, Zn 70 (3 O and 1 H)", "note": "Its form leaves a lasting rearrangement of the film. Its form is of a sort that usually isn't the lowest at this charge.", "r²SCAN": 32.8, "LAK": 33.1, "HSE06": 34.2}, {"member": "cell 4, site 126, Zn 67 (3 O and 1 H)", "note": "Its form leaves a lasting rearrangement of the film. Its form is of a sort that usually isn't the lowest at this charge.", "r²SCAN": 22.8, "HSE06": 24.0}, {"member": "cell 4, site 130, Zn 70 (4 O and 1 H)", "note": "Its form is of a sort that usually isn't the lowest at this charge.", "r²SCAN": 19.2, "LAK": 19.9, "HSE06": 19.8}, {"member": "cell 4, site 145, Zn 54 (3 O and 1 H)", "note": "Its form is of a sort that usually isn't the lowest at this charge.", "r²SCAN": 29.2, "LAK": 29.4, "HSE06": 29.3}, {"member": "cell 4, site 157, Zn 57 (3 O and 1 H)", "note": "Its form is of a sort that usually isn't the lowest at this charge.", "r²SCAN": 19.6, "LAK": 19.9, "HSE06": 19.7}, {"member": "cell 5, site 98, Zn 67 (4 O and 1 H)", "note": "Its form is of a sort that usually isn't the lowest at this charge.", "r²SCAN": 34.7, "LAK": 35.5, "HSE06": 36.2}, {"member": "cell 6, site 142, Zn 64 (3 O and 1 H)", "note": "Its form is of a sort that usually isn't the lowest at this charge.", "r²SCAN": 20.3, "LAK": 20.7, "HSE06": 20.4}, {"member": "cell 7, site 116, Zn 63 (4 O and 1 H)", "note": "Its form is of a sort that usually isn't the lowest at this charge.", "r²SCAN": 7.6, "LAK": 7.8, "HSE06": 7.8}, {"member": "cell 8, site 108, Zn 60 (3 O and 1 H)", "note": "Its form is of a sort that usually isn't the lowest at this charge.", "r²SCAN": 36.1, "LAK": 36.7, "HSE06": 37.6}, {"member": "cell 8, site 146, Zn 58 (3 O and 1 H)", "note": "Its form leaves a lasting rearrangement of the film. Its form is of a sort that usually isn't the lowest at this charge.", "r²SCAN": 21.9, "LAK": 22.0, "HSE06": 22.1}]}, {"quantity": "the size of ⁶⁷Zn's C_Q at a metal with a share of the trapped electrons at charge −1 (with two electrons trapped on metals), in MHz", "methods_and_checks": ["Plane-wave PAW DFT in VASP 6.6.1, with the potentials In_d, Ga_d_GW, Zn, O and H, at 450 eV, in a periodic amorphous cell of about 72 metal atoms, made self-consistent at the one k-point (¼, ¼, ¼). Each run begins with a rough one in PBEsol, which in a charged cell gives a BRMIX warning, as it starts from neutral atoms. Every run is a single point at a structure that r²SCAN relaxed in our DFT code, in a cell that a learned potential had quenched. A defect's structure is a minimum from a search about one site. It needn't be the lowest there, nor its charge the stable one. The cell has one defect for about 100 O, and a uniform background cancels any charge. Its O are matched to the perfect film's by the least movement, which also names any vacant site, and a distance from the defect is from the nearest of that site and its H. r²SCAN and LAK are meta-GGAs, and HSE06 is a screened hybrid. A quadrupole coupling, as NMR sees it, is C_Q = eQV_zz/h, where V_zz is the largest principal value in size of the electric field gradient at the nucleus, with the atoms at rest and no spin. η is that tensor's asymmetry, from 0 to 1, and near 1 the sign of C_Q means little. Q is 2.85783 for ²H, −25.58 for ¹⁷O, 772 for ¹¹⁵In, 107 for ⁷¹Ga and 122 for ⁶⁷Zn, in mb (Pyykkö, Mol. Phys. 116, 1328, 2018), the last good to 8%. The cores are frozen, so their polarisation is left out. The atoms described are any H, any hydroxyl's O, the nearest metal to any H on metal and, where electrons are trapped, the nearby metal or pair of metals whose spheres gain most s electrons in r²SCAN. Beside an H, those must also match the metals that hold the electrons in our DFT code. If that leaves no O or no metal, the most changed one is added, which is that within 4 Å whose 1s level the defect moves most, up or down. In, Ga and Zn count as bonded to O within 2.65, 2.35 and 2.5 Å, and to H within 2.45, 2.2 and 2.25, and H to O within 1.3. Against PySCF's r²SCAN with all electrons in 11 small molecules, the gradients at In, Ga and Zn were on average 10 to 12% too small with the usual potentials, and 2 to 4% with semicore ones, which free the next s and p shells. With either they were about 4% too small at O, and 3% too large at H. In four cells of amorphous InGaZnO₄, semicore potentials raised In's by 10%, Ga's by 9% and Zn's by 4%. No value here is corrected for that. In five defects' cells with the usual potentials, a cutoff of 600 eV or four k-points moved an element's in r²SCAN by under 1% on average. No larger cell was tried, and no second code has repeated a film. Against seven measured couplings of Zn, Ga and O in crystalline oxides and hydroxides, r²SCAN's median miss was 20%, which misses our bar of 15%, LAK's 20% and HSE06's 18%. r²SCAN's were 20 to 26% too small at three Ga, 43% at the one Zn, and up to 17% too large at three O. With semicore potentials, which we tried afterwards, its median miss was 18%. We found none at In or H, or in a film."], "members": [{"member": "cell 1, site 116, Zn 71 (3 O)", "note": "Its form leaves a lasting rearrangement of the film. Its form is of a sort that in HSE06 is almost never as stable as charge +1, except in Ga-rich films with no In.", "r²SCAN": 35.1, "LAK": 35.9, "HSE06": 35.9}, {"member": "cell 1, site 145, Zn 55 (3 O)", "note": "Its form leaves a lasting rearrangement of the film. Its form is of a sort that in HSE06 is almost never as stable as charge +1, except in Ga-rich films with no In.", "r²SCAN": 17.2, "LAK": 17.7, "HSE06": 17.9}, {"member": "cell 3, site 156, Zn 61 (3 O)", "note": "Its form is of a sort that in HSE06 is almost never as stable as charge +1, except in Ga-rich films with no In.", "r²SCAN": 22.6, "LAK": 23.6, "HSE06": 23.6}, {"member": "cell 4, site 157, Zn 71 (3 O)", "note": "Its form is of a sort that in HSE06 is almost never as stable as charge +1, except in Ga-rich films with no In.", "r²SCAN": 17.7, "LAK": 18.6, "HSE06": 19.4}, {"member": "cell 6, site 122, Zn 70 (3 O)", "note": "Its form lies over another that a wider search found at its site. Its form is of a sort that in HSE06 is almost never as stable as charge +1, except in Ga-rich films with no In.", "LAK": 26.1}, {"member": "cell 8, site 108, Zn 59 (3 O)", "note": "Its form leaves a lasting rearrangement of the film. Its form is of a sort that in HSE06 is almost never as stable as charge +1, except in Ga-rich films with no In.", "r²SCAN": 15.9, "LAK": 16.4, "HSE06": 16.4}]}, {"quantity": "the size of ¹¹⁵In's C_Q at a metal with a share of the trapped electrons at charge −1 (with two electrons trapped on metals), in MHz", "methods_and_checks": ["Plane-wave PAW DFT in VASP 6.6.1, with the potentials In_d, Ga_d_GW, Zn, O and H, at 450 eV, in a periodic amorphous cell of about 72 metal atoms, made self-consistent at the one k-point (¼, ¼, ¼). Each run begins with a rough one in PBEsol, which in a charged cell gives a BRMIX warning, as it starts from neutral atoms. Every run is a single point at a structure that r²SCAN relaxed in our DFT code, in a cell that a learned potential had quenched. A defect's structure is a minimum from a search about one site. It needn't be the lowest there, nor its charge the stable one. The cell has one defect for about 100 O, and a uniform background cancels any charge. Its O are matched to the perfect film's by the least movement, which also names any vacant site, and a distance from the defect is from the nearest of that site and its H. r²SCAN and LAK are meta-GGAs, and HSE06 is a screened hybrid. A quadrupole coupling, as NMR sees it, is C_Q = eQV_zz/h, where V_zz is the largest principal value in size of the electric field gradient at the nucleus, with the atoms at rest and no spin. η is that tensor's asymmetry, from 0 to 1, and near 1 the sign of C_Q means little. Q is 2.85783 for ²H, −25.58 for ¹⁷O, 772 for ¹¹⁵In, 107 for ⁷¹Ga and 122 for ⁶⁷Zn, in mb (Pyykkö, Mol. Phys. 116, 1328, 2018), the last good to 8%. The cores are frozen, so their polarisation is left out. The atoms described are any H, any hydroxyl's O, the nearest metal to any H on metal and, where electrons are trapped, the nearby metal or pair of metals whose spheres gain most s electrons in r²SCAN. Beside an H, those must also match the metals that hold the electrons in our DFT code. If that leaves no O or no metal, the most changed one is added, which is that within 4 Å whose 1s level the defect moves most, up or down. In, Ga and Zn count as bonded to O within 2.65, 2.35 and 2.5 Å, and to H within 2.45, 2.2 and 2.25, and H to O within 1.3. Against PySCF's r²SCAN with all electrons in 11 small molecules, the gradients at In, Ga and Zn were on average 10 to 12% too small with the usual potentials, and 2 to 4% with semicore ones, which free the next s and p shells. With either they were about 4% too small at O, and 3% too large at H. In four cells of amorphous InGaZnO₄, semicore potentials raised In's by 10%, Ga's by 9% and Zn's by 4%. No value here is corrected for that. In five defects' cells with the usual potentials, a cutoff of 600 eV or four k-points moved an element's in r²SCAN by under 1% on average. No larger cell was tried, and no second code has repeated a film. Against seven measured couplings of Zn, Ga and O in crystalline oxides and hydroxides, r²SCAN's median miss was 20%, which misses our bar of 15%, LAK's 20% and HSE06's 18%. r²SCAN's were 20 to 26% too small at three Ga, 43% at the one Zn, and up to 17% too large at three O. With semicore potentials, which we tried afterwards, its median miss was 18%. We found none at In or H, or in a film."], "members": [{"member": "cell 1, site 145, In 11 (4 O)", "note": "Its form leaves a lasting rearrangement of the film. Its form is of a sort that in HSE06 is almost never as stable as charge +1, except in Ga-rich films with no In.", "r²SCAN": 186.0, "LAK": 202.0, "HSE06": 205.0}, {"member": "cell 1, site 87, In 3 (5 O)", "note": "Its form leaves a lasting rearrangement of the film. Its form is of a sort that in HSE06 is almost never as stable as charge +1, except in Ga-rich films with no In.", "r²SCAN": 312.0, "LAK": 328.0, "HSE06": 340.0}, {"note": "Its form is shallow in r²SCAN, and may ionise in a larger cell. Its form leaves a lasting rearrangement of the film. Its form is of a sort that in HSE06 is almost never as stable as charge +1, except in Ga-rich films with no In.", "r²SCAN": 229.0, "LAK": 232.0, "HSE06": 237.0}, {"member": "cell 2, site 142, In 11 (4 O)", "note": "Its form leaves a lasting rearrangement of the film. Its form is of a sort that in HSE06 is almost never as stable as charge +1, except in Ga-rich films with no In.", "r²SCAN": 262.0, "LAK": 271.0, "HSE06": 279.0}, {"note": "Its form leaves a lasting rearrangement of the film. Its form lies over another that a wider search found at its site. Its form is of a sort that in HSE06 is almost never as stable as charge +1, except in Ga-rich films with no In.", "r²SCAN": 468.0, "LAK": 479.0, "HSE06": 499.0}, {"member": "cell 3, site 119, In 7 (5 O)", "note": "Its form lies over another that a wider search found at its site. Its form is of a sort that in HSE06 is almost never as stable as charge +1, except in Ga-rich films with no In.", "r²SCAN": 214.0, "LAK": 229.0, "HSE06": 227.0}, {"member": "cell 3, site 142, In 9 (3 O)", "note": "Its form is of a sort that in HSE06 is almost never as stable as charge +1, except in Ga-rich films with no In.", "r²SCAN": 337.0, "LAK": 356.0, "HSE06": 362.0}, {"member": "cell 3, site 72, In 8 (3 O)", "note": "Its form is shallow in r²SCAN, and may ionise in a larger cell. Its form lies over another that a wider search found at its site. Its form is of a sort that in HSE06 is almost never as stable as charge +1, except in Ga-rich films with no In.", "r²SCAN": 256.0, "LAK": 257.0, "HSE06": 265.0}, {"member": "cell 4, site 126, In 11 (2 O)", "note": "Its form is shallow in r²SCAN, and may ionise in a larger cell. Its form is of a sort that in HSE06 is almost never as stable as charge +1, except in Ga-rich films with no In.", "r²SCAN": 350.0, "LAK": 352.0, "HSE06": 359.0}, {"member": "cell 4, site 130, In 9 (3 O)", "note": "Its form is shallow in r²SCAN, and may ionise in a larger cell. Its form is of a sort that in HSE06 is almost never as stable as charge +1, except in Ga-rich films with no In.", "r²SCAN": 314.0, "LAK": 313.0, "HSE06": 329.0}, {"member": "cell 4, site 145, In 11 (3 O)", "note": "Its form is shallow in r²SCAN, and may ionise in a larger cell. Its form is of a sort that in HSE06 is almost never as stable as charge +1, except in Ga-rich films with no In.", "r²SCAN": 241.0, "LAK": 244.0, "HSE06": 251.0}, {"member": "cell 5, site 165, In 1 (3 O)", "note": "Its form leaves a lasting rearrangement of the film. Its form is of a sort that in HSE06 is almost never as stable as charge +1, except in Ga-rich films with no In.", "r²SCAN": 299.0, "LAK": 310.0, "HSE06": 314.0}, {"member": "cell 5, site 78, In 3 (4 O)", "note": "Its form is of a sort that in HSE06 is almost never as stable as charge +1, except in Ga-rich films with no In.", "r²SCAN": 161.0, "LAK": 181.0, "HSE06": 176.0}, {"member": "cell 5, site 98, In 7 (4 O)", "note": "Its form is of a sort that in HSE06 is almost never as stable as charge +1, except in Ga-rich films with no In.", "r²SCAN": 465.0, "LAK": 474.0, "HSE06": 492.0}, {"member": "cell 6, site 100, In 3 (3 O)", "note": "Its form is of a sort that in HSE06 is almost never as stable as charge +1, except in Ga-rich films with no In.", "r²SCAN": 290.0, "LAK": 305.0, "HSE06": 309.0}, {"member": "cell 6, site 100, In 7 (5 O)", "note": "Its form is of a sort that in HSE06 is almost never as stable as charge +1, except in Ga-rich films with no In.", "r²SCAN": 308.0, "LAK": 320.0, "HSE06": 327.0}, {"member": "cell 6, site 122, In 5 (5 O)", "note": "Its form lies over another that a wider search found at its site. Its form is of a sort that in HSE06 is almost never as stable as charge +1, except in Ga-rich films with no In.", "r²SCAN": 333.0, "LAK": 343.0, "HSE06": 355.0}, {"member": "cell 6, site 122, from a search of the whole cell, In 7 (4 O)", "note": "Its form is of a sort that in HSE06 is almost never as stable as charge +1, except in Ga-rich films with no In.", "r²SCAN": 406.0, "LAK": 417.0, "HSE06": 429.0}, {"member": "cell 6, site 134, In 6 (4 O)", "note": "Its form is of a sort that in HSE06 is almost never as stable as charge +1, except in Ga-rich films with no In.", "r²SCAN": 351.0, "LAK": 355.0, "HSE06": 373.0}, {"member": "cell 7, site 104, In 11 (4 O)", "note": "Its form is of a sort that in HSE06 is almost never as stable as charge +1, except in Ga-rich films with no In.", "r²SCAN": 508.0, "LAK": 517.0, "HSE06": 539.0}, {"member": "cell 7, site 116, In 10 (5 O)", "note": "Its form is of a sort that in HSE06 is almost never as stable as charge +1, except in Ga-rich films with no In.", "r²SCAN": 418.0, "LAK": 432.0, "HSE06": 447.0}, {"member": "cell 7, site 116, In 4 (4 O)", "note": "Its form is of a sort that in HSE06 is almost never as stable as charge +1, except in Ga-rich films with no In.", "r²SCAN": 106.0, "LAK": 127.0, "HSE06": 121.0}, {"member": "cell 7, site 155, In 11 (3 O)", "note": "Its form is of a sort that in HSE06 is almost never as stable as charge +1, except in Ga-rich films with no In.", "r²SCAN": 454.0, "LAK": 461.0, "HSE06": 481.0}, {"member": "cell 8, site 108, In 3 (4 O)", "note": "Its form leaves a lasting rearrangement of the film. Its form is of a sort that in HSE06 is almost never as stable as charge +1, except in Ga-rich films with no In.", "r²SCAN": 424.0, "LAK": 433.0, "HSE06": 451.0}, {"member": "cell 8, site 142, In 6 (4 O)", "note": "Its form leaves a lasting rearrangement of the film. Its form is of a sort that in HSE06 is almost never as stable as charge +1, except in Ga-rich films with no In.", "r²SCAN": 211.0, "LAK": 218.0, "HSE06": 225.0}, {"member": "cell 8, site 146, In 9 (4 O)", "note": "Its form lies over another that a wider search found at its site. Its form is of a sort that in HSE06 is almost never as stable as charge +1, except in Ga-rich films with no In.", "r²SCAN": 189.0, "LAK": 205.0, "HSE06": 210.0}, {"member": "cell 8, site 94, In 7 (5 O)", "note": "Its form leaves a lasting rearrangement of the film. Its form lies over another that a wider search found at its site. Its form is of a sort that in HSE06 is almost never as stable as charge +1, except in Ga-rich films with no In.", "r²SCAN": 337.0, "LAK": 348.0, "HSE06": 357.0}], "agreement": {"margin": 2.0, "all methods": {"on_each_member's_sign": {"agree": 27, "disagree": 0}, "on_each_pair's_order": {"agree": 341, "disagree": 2, "too_close_to_tell": 8}}, "LAK against r²SCAN": {"on_each_member's_sign": {"agree": 27, "disagree": 0}, "on_each_pair's_order": {"agree": 344, "disagree": 2, "too_close_to_tell": 5}, "mean_difference": 10.4, "mean_absolute_difference_as_percent_of_the_mean_size": 3.3}, "HSE06 against r²SCAN": {"on_each_member's_sign": {"agree": 27, "disagree": 0}, "on_each_pair's_order": {"agree": 343, "disagree": 1, "too_close_to_tell": 7}, "mean_difference": 19.6, "mean_absolute_difference_as_percent_of_the_mean_size": 6.3, "mean_absolute_difference_in_changes_between_members_as_percent_of_their_mean_size": 6.8}}}, {"quantity": "the size of ¹¹⁵In's C_Q at the most changed metal within 4 Å at charge +1, in MHz", "methods_and_checks": ["Plane-wave PAW DFT in VASP 6.6.1, with the potentials In_d, Ga_d_GW, Zn, O and H, at 450 eV, in a periodic amorphous cell of about 72 metal atoms, made self-consistent at the one k-point (¼, ¼, ¼). Each run begins with a rough one in PBEsol, which in a charged cell gives a BRMIX warning, as it starts from neutral atoms. Every run is a single point at a structure that r²SCAN relaxed in our DFT code, in a cell that a learned potential had quenched. A defect's structure is a minimum from a search about one site. It needn't be the lowest there, nor its charge the stable one. The cell has one defect for about 100 O, and a uniform background cancels any charge. Its O are matched to the perfect film's by the least movement, which also names any vacant site, and a distance from the defect is from the nearest of that site and its H. r²SCAN and LAK are meta-GGAs, and HSE06 is a screened hybrid. A quadrupole coupling, as NMR sees it, is C_Q = eQV_zz/h, where V_zz is the largest principal value in size of the electric field gradient at the nucleus, with the atoms at rest and no spin. η is that tensor's asymmetry, from 0 to 1, and near 1 the sign of C_Q means little. Q is 2.85783 for ²H, −25.58 for ¹⁷O, 772 for ¹¹⁵In, 107 for ⁷¹Ga and 122 for ⁶⁷Zn, in mb (Pyykkö, Mol. Phys. 116, 1328, 2018), the last good to 8%. The cores are frozen, so their polarisation is left out. The atoms described are any H, any hydroxyl's O, the nearest metal to any H on metal and, where electrons are trapped, the nearby metal or pair of metals whose spheres gain most s electrons in r²SCAN. Beside an H, those must also match the metals that hold the electrons in our DFT code. If that leaves no O or no metal, the most changed one is added, which is that within 4 Å whose 1s level the defect moves most, up or down. In, Ga and Zn count as bonded to O within 2.65, 2.35 and 2.5 Å, and to H within 2.45, 2.2 and 2.25, and H to O within 1.3. Against PySCF's r²SCAN with all electrons in 11 small molecules, the gradients at In, Ga and Zn were on average 10 to 12% too small with the usual potentials, and 2 to 4% with semicore ones, which free the next s and p shells. With either they were about 4% too small at O, and 3% too large at H. In four cells of amorphous InGaZnO₄, semicore potentials raised In's by 10%, Ga's by 9% and Zn's by 4%. No value here is corrected for that. In five defects' cells with the usual potentials, a cutoff of 600 eV or four k-points moved an element's in r²SCAN by under 1% on average. No larger cell was tried, and no second code has repeated a film. Against seven measured couplings of Zn, Ga and O in crystalline oxides and hydroxides, r²SCAN's median miss was 20%, which misses our bar of 15%, LAK's 20% and HSE06's 18%. r²SCAN's were 20 to 26% too small at three Ga, 43% at the one Zn, and up to 17% too large at three O. With semicore potentials, which we tried afterwards, its median miss was 18%. We found none at In or H, or in a film."], "members": [{"member": "cell 1, site 145, In 6 (4 O)", "r²SCAN": 291.0, "LAK": 289.0, "HSE06": 304.0}, {"member": "cell 1, site 87, from a later search, In 3 (6 O)", "note": "Its form leaves a lasting rearrangement of the film.", "HSE06": 118.0}, {"member": "cell 3, site 119, In 10 (5 O)", "r²SCAN": 291.0, "LAK": 290.0, "HSE06": 303.0}, {"member": "cell 3, site 72, In 8 (6 O)", "r²SCAN": 177.0, "LAK": 174.0, "HSE06": 185.0}, {"member": "cell 8, site 146, In 9 (5 O)", "r²SCAN": 227.0, "LAK": 224.0, "HSE06": 238.0}]}, {"quantity": "the size of ¹¹⁵In's C_Q at the nearest metal to an H on metal at charge −1, in MHz", "methods_and_checks": ["Plane-wave PAW DFT in VASP 6.6.1, with the potentials In_d, Ga_d_GW, Zn, O and H, at 450 eV, in a periodic amorphous cell of about 72 metal atoms, made self-consistent at the one k-point (¼, ¼, ¼). Each run begins with a rough one in PBEsol, which in a charged cell gives a BRMIX warning, as it starts from neutral atoms. Every run is a single point at a structure that r²SCAN relaxed in our DFT code, in a cell that a learned potential had quenched. A defect's structure is a minimum from a search about one site. It needn't be the lowest there, nor its charge the stable one. The cell has one defect for about 100 O, and a uniform background cancels any charge. Its O are matched to the perfect film's by the least movement, which also names any vacant site, and a distance from the defect is from the nearest of that site and its H. r²SCAN and LAK are meta-GGAs, and HSE06 is a screened hybrid. A quadrupole coupling, as NMR sees it, is C_Q = eQV_zz/h, where V_zz is the largest principal value in size of the electric field gradient at the nucleus, with the atoms at rest and no spin. η is that tensor's asymmetry, from 0 to 1, and near 1 the sign of C_Q means little. Q is 2.85783 for ²H, −25.58 for ¹⁷O, 772 for ¹¹⁵In, 107 for ⁷¹Ga and 122 for ⁶⁷Zn, in mb (Pyykkö, Mol. Phys. 116, 1328, 2018), the last good to 8%. The cores are frozen, so their polarisation is left out. The atoms described are any H, any hydroxyl's O, the nearest metal to any H on metal and, where electrons are trapped, the nearby metal or pair of metals whose spheres gain most s electrons in r²SCAN. Beside an H, those must also match the metals that hold the electrons in our DFT code. If that leaves no O or no metal, the most changed one is added, which is that within 4 Å whose 1s level the defect moves most, up or down. In, Ga and Zn count as bonded to O within 2.65, 2.35 and 2.5 Å, and to H within 2.45, 2.2 and 2.25, and H to O within 1.3. Against PySCF's r²SCAN with all electrons in 11 small molecules, the gradients at In, Ga and Zn were on average 10 to 12% too small with the usual potentials, and 2 to 4% with semicore ones, which free the next s and p shells. With either they were about 4% too small at O, and 3% too large at H. In four cells of amorphous InGaZnO₄, semicore potentials raised In's by 10%, Ga's by 9% and Zn's by 4%. No value here is corrected for that. In five defects' cells with the usual potentials, a cutoff of 600 eV or four k-points moved an element's in r²SCAN by under 1% on average. No larger cell was tried, and no second code has repeated a film. Against seven measured couplings of Zn, Ga and O in crystalline oxides and hydroxides, r²SCAN's median miss was 20%, which misses our bar of 15%, LAK's 20% and HSE06's 18%. r²SCAN's were 20 to 26% too small at three Ga, 43% at the one Zn, and up to 17% too large at three O. With semicore potentials, which we tried afterwards, its median miss was 18%. We found none at In or H, or in a film."], "members": [{"member": "cell 1, site 87, In 3 (4 O and 1 H)", "note": "Its form is of a sort that usually isn't the lowest at this charge.", "r²SCAN": 79.0, "LAK": 79.0, "HSE06": 83.0}, {"member": "cell 2, site 142, In 11 (4 O and 1 H)", "note": "Its form leaves a lasting rearrangement of the film. Its form is of a sort that usually isn't the lowest at this charge.", "r²SCAN": 318.0, "LAK": 317.0, "HSE06": 333.0}, {"member": "cell 3, site 142, In 9 (3 O and 1 H)", "note": "Its form is of a sort that usually isn't the lowest at this charge.", "r²SCAN": 380.0, "LAK": 377.0, "HSE06": 400.0}, {"member": "cell 7, site 155, In 11 (4 O and 1 H)", "note": "Its form is of a sort that usually isn't the lowest at this charge.", "r²SCAN": 253.0, "LAK": 256.0, "HSE06": 268.0}, {"member": "cell 7, site 80, In 8 (4 O and 1 H)", "note": "Its form leaves a lasting rearrangement of the film. Its form is of a sort that usually isn't the lowest at this charge.", "r²SCAN": 181.0, "LAK": 181.0, "HSE06": 191.0}], "agreement": {"margin": 2.0, "all methods": {"on_each_member's_sign": {"agree": 5, "disagree": 0}, "on_each_pair's_order": {"agree": 10, "disagree": 0}}, "LAK against r²SCAN": {"on_each_member's_sign": {"agree": 5, "disagree": 0}, "on_each_pair's_order": {"agree": 10, "disagree": 0}, "mean_difference": -0.2, "mean_absolute_difference_as_percent_of_the_mean_size": 0.6, "mean_absolute_difference_in_changes_between_members_as_percent_of_their_mean_size": 1.8}, "HSE06 against r²SCAN": {"on_each_member's_sign": {"agree": 5, "disagree": 0}, "on_each_pair's_order": {"agree": 10, "disagree": 0}, "mean_difference": 12.8, "mean_absolute_difference_as_percent_of_the_mean_size": 5.3, "mean_absolute_difference_in_changes_between_members_as_percent_of_their_mean_size": 5.0}}}, {"quantity": "the size of ⁷¹Ga's C_Q at the most changed metal within 4 Å at charge +1, in MHz", "methods_and_checks": ["Plane-wave PAW DFT in VASP 6.6.1, with the potentials In_d, Ga_d_GW, Zn, O and H, at 450 eV, in a periodic amorphous cell of about 72 metal atoms, made self-consistent at the one k-point (¼, ¼, ¼). Each run begins with a rough one in PBEsol, which in a charged cell gives a BRMIX warning, as it starts from neutral atoms. Every run is a single point at a structure that r²SCAN relaxed in our DFT code, in a cell that a learned potential had quenched. A defect's structure is a minimum from a search about one site. It needn't be the lowest there, nor its charge the stable one. The cell has one defect for about 100 O, and a uniform background cancels any charge. Its O are matched to the perfect film's by the least movement, which also names any vacant site, and a distance from the defect is from the nearest of that site and its H. r²SCAN and LAK are meta-GGAs, and HSE06 is a screened hybrid. A quadrupole coupling, as NMR sees it, is C_Q = eQV_zz/h, where V_zz is the largest principal value in size of the electric field gradient at the nucleus, with the atoms at rest and no spin. η is that tensor's asymmetry, from 0 to 1, and near 1 the sign of C_Q means little. Q is 2.85783 for ²H, −25.58 for ¹⁷O, 772 for ¹¹⁵In, 107 for ⁷¹Ga and 122 for ⁶⁷Zn, in mb (Pyykkö, Mol. Phys. 116, 1328, 2018), the last good to 8%. The cores are frozen, so their polarisation is left out. The atoms described are any H, any hydroxyl's O, the nearest metal to any H on metal and, where electrons are trapped, the nearby metal or pair of metals whose spheres gain most s electrons in r²SCAN. Beside an H, those must also match the metals that hold the electrons in our DFT code. If that leaves no O or no metal, the most changed one is added, which is that within 4 Å whose 1s level the defect moves most, up or down. In, Ga and Zn count as bonded to O within 2.65, 2.35 and 2.5 Å, and to H within 2.45, 2.2 and 2.25, and H to O within 1.3. Against PySCF's r²SCAN with all electrons in 11 small molecules, the gradients at In, Ga and Zn were on average 10 to 12% too small with the usual potentials, and 2 to 4% with semicore ones, which free the next s and p shells. With either they were about 4% too small at O, and 3% too large at H. In four cells of amorphous InGaZnO₄, semicore potentials raised In's by 10%, Ga's by 9% and Zn's by 4%. No value here is corrected for that. In five defects' cells with the usual potentials, a cutoff of 600 eV or four k-points moved an element's in r²SCAN by under 1% on average. No larger cell was tried, and no second code has repeated a film. Against seven measured couplings of Zn, Ga and O in crystalline oxides and hydroxides, r²SCAN's median miss was 20%, which misses our bar of 15%, LAK's 20% and HSE06's 18%. r²SCAN's were 20 to 26% too small at three Ga, 43% at the one Zn, and up to 17% too large at three O. With semicore potentials, which we tried afterwards, its median miss was 18%. We found none at In or H, or in a film."], "members": [{"note": "Its form lies over another that a wider search found at its site.", "r²SCAN": 17.0, "LAK": 17.0, "HSE06": 17.7}, {"member": "cell 3, site 142, Ga 34 (4 O)", "r²SCAN": 35.4, "LAK": 35.7, "HSE06": 36.7}, {"member": "cell 3, site 156, Ga 32 (4 O)", "r²SCAN": 15.2, "LAK": 15.2, "HSE06": 15.9}, {"member": "cell 4, site 126, Ga 18 (4 O)", "note": "Its form lies over another that a wider search found at its site.", "r²SCAN": 10.3, "LAK": 10.3, "HSE06": 10.7}, {"member": "cell 4, site 126, from a later search, Ga 18 (4 O)", "r²SCAN": 14.5, "LAK": 14.5, "HSE06": 15.0}, {"member": "cell 4, site 157, Ga 34 (4 O)", "r²SCAN": 14.1, "LAK": 14.1, "HSE06": 14.6}, {"member": "cell 5, site 165, Ga 42 (5 O)", "note": "Its form lies over another that a wider search found at its site.", "r²SCAN": 5.6, "HSE06": 5.9}, {"member": "cell 5, site 165, from a later search, Ga 36 (4 O)", "r²SCAN": 10.3, "LAK": 10.3, "HSE06": 10.6}, {"member": "cell 5, site 78, Ga 23 (5 O)", "r²SCAN": 13.1, "LAK": 13.2, "HSE06": 13.7}, {"member": "cell 5, site 98, Ga 24 (4 O)", "r²SCAN": 28.0, "LAK": 28.2, "HSE06": 28.8}, {"member": "cell 6, site 122, Ga 34 (4 O)", "note": "Its form leaves a lasting rearrangement of the film.", "LAK": 26.1, "HSE06": 27.0}, {"member": "cell 7, site 104, Ga 42 (4 O)", "r²SCAN": 15.9, "LAK": 16.0, "HSE06": 16.7}, {"member": "cell 8, site 108, Ga 19 (4 O)", "note": "Its form leaves a lasting rearrangement of the film.", "r²SCAN": 21.2, "LAK": 21.0, "HSE06": 21.9}, {"member": "cell 8, site 142, Ga 41 (4 O)", "r²SCAN": 12.0, "LAK": 11.9, "HSE06": 12.5}, {"member": "cell 8, site 94, Ga 43 (4 O)", "r²SCAN": 22.6, "LAK": 22.7, "HSE06": 23.7}]}]}